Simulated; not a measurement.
{"material": "W in Ti at 650 K", "family": "solutes at the grain boundaries of liners, plugs and other chip metals", "design": {"metal": "Ti", "solute": "W", "kelvin": 650}, "subject": "A solute's segregation to high-angle grain boundaries of a metal", "method": "The DFT code: r²SCAN with PAW at 420 eV and Gaussian smearing of 0.2 eV, extrapolated to none, with spin where the host is Co, and a starting spin on solutes that may keep one. One solute lies in a crystal of 96 to 128 atoms, or at one of three high-angle boundaries in a periodic bicrystal of 80 to 112. The learned potential PET-OMat (or PET-MAD, for Ti, and for O and F in Co, Mo and W) picks up to four sites at each, and DFT relaxes them. The boundaries' widths, the harmonic vibrations and the thermal expansion come from such a potential. White and Coghlan's isotherm combines the sites. Each energy is corrected, from DFT's stress, for the strain that the cell would release if the grain could swell or the boundary widen. The boundary's stiffness is the potential's.", "check_against_measurements": {"summary": "No usable free energy of one solute was found measured in any of these metals, so the checks are on others. On fourteen pairs in Cu, Ni, Al, Pt and Nb, the change between two solutes was 0.28 eV off, against 0.46 for predicting no change, and on ten in Fe it was 0.55 against 0.35, mostly since P and S were 1.1 and 0.7 eV too strong, with nearly every large change in the right direction. The measured values were about 0.6 of ours, so the error grows with the strength. Four pairs in hcp metals were checked, which is too few for a verdict. Ca and Y in Mg (−0.37 and −0.25 eV) were near the −0.32 and −0.27 that we derived from single boundaries' profiles (Mouhib 2024, whose own value from the peak is about −0.16, and Robson 2016). Co and Cr in Zr were too strong by 1.2 and 0.5 eV, against tracer diffusion's −0.07 and 0 (Corvalán Moya 2007), and the cause is unchecked. In an as-grown Ru film, which needn't be at equilibrium, one impurity that segregates in our calculation wasn't enriched at the boundaries (Wang and co-workers). Nothing checks the deepest site or the added volume, and the clean boundaries' energies, which the reports print, failed a check against hot metals, by threefold in W and Mo.", "properties": {"free energy of segregation to the boundaries": {"bar": "unchecked", "least_change_taken_as_resolved": "0.7 eV"}}, "failed": {"a clean boundary's energy": "an error in a change of 0.60 in the logarithm, against a bar of 0.30 and 0.50 for predicting no change"}}, "limits": "Three ordered boundaries stand for a polycrystal's. The sites fill independently, so solutes neither attract nor repel one another, beyond their own images 5 to 10 Å away. Whether the solute would dissolve or precipitate isn't tested. A site is set aside if the boundary rebuilds around it and stays so without the solute. In the small cell one grain can slide about 1 Å towards a solute. Such sites are kept, and their number is rough. A solute with no preference comes out near −0.05 eV, since the sites that are counted can make several monolayers. The boundaries in Ti, hcp Co and Au include twins or other boundaries of low energy, since some that are more general rebuild in the potential. r²SCAN in the DFT code gives hcp Co a fault of −75 mJ/m², against a measured 27 (Korner 1983), and magnetises Pd, which is held nonmagnetic here. The causes are unchecked. A solute with spin starts from one state in each cell, and no lower one is sought. In test cells of non-magnetic metals, of which only Cu's had a grain boundary, other starts lowered none by more than 0.13 eV, except Co in Au (0.7 eV). At the twist boundaries of Ti and hcp Co, the k-mesh lacks some of the cell's symmetry along its long axis, which the DFT code may warn of. The effect wasn't measured.", "values": [{"property": "volume that one dissolved atom adds", "value": -2.365, "unit": "Å³"}, {"property": "free energy of segregation to the boundaries", "value": -0.4, "unit": "eV"}, {"property": "segregation energy at the deepest site that was calculated", "value": -0.592, "unit": "eV"}], "free_energy_of_segregation_eV_by_kelvin": {"400": -0.413, "500": -0.408, "600": -0.403, "700": -0.399, "800": -0.396, "900": -0.395}, "report": "Ti is hcp here, with a = 2.935 Å, c = 4.637 Å and a bulk modulus of 118 GPa.\nIn the grain, W (in place of one Ti, 12 neighbours at 2.85–2.90 Å and the next at 4.13) changes the volume by -2.36 Å³, or -14% of one Ti atom's. The learned potential PET-MAD relaxed that cell, and r²SCAN relaxed it further.\nThe energy to move one W from the grain to each site, without vibrations, so that a negative one attracts it. The learned potential PET-MAD picked and first relaxed these sites, and r²SCAN in the DFT code relaxed them further wherever its forces asked for that. A site's number names a place in that clean boundary, and is the same for every solute in this metal. Its count can take in other sites that are nearly alike.\n  Σ13(31-40) tilt, clean 0.84 J/m² at 0 K:\n    -0.59 eV, counted as 2.0 sites/nm² (in place of one Ti, 0.1 Å from site 1, 3 neighbours at 2.37–2.61 Å and the next at 2.83)\n    -0.56 eV, counted as 6.1 sites/nm² (in place of one Ti, 0.2 Å from site 3, 3 neighbours at 2.36–2.60 Å and the next at 2.78)\n    -0.45 eV, counted as 2.0 sites/nm² (in place of one Ti, 0.2 Å from site 8, 12 neighbours at 2.35–3.38 Å and the next at 3.63)\n    +0.12 eV, counted as 2.0 sites/nm² (interstitial, 12 neighbours at 2.48–3.30 Å and the next at 3.62)\n  (10-11) twin, clean 0.12 J/m² at 0 K:\n    -0.32 eV, counted as 6.4 sites/nm² (in place of one Ti, 0.5 Å from site 2, with like sites only 2.94 Å apart, 7 neighbours at 2.64–2.71 Å and the next at 3.02)\n    -0.16 eV, counted as 6.4 sites/nm² (in place of one Ti, 0.4 Å from site 3, with like sites only 2.87 Å apart, 14 neighbours at 2.66–3.53 Å and the next at 4.44)\n    -0.16 eV, counted as 6.4 sites/nm² (in place of one Ti, 0.4 Å from site 5, with like sites only 2.82 Å apart, 14 neighbours at 2.67–3.54 Å and the next at 4.26)\n  Σ7(0001) twist, clean 0.39 J/m² at 0 K:\n    -0.41 eV, counted as 11.5 sites/nm² (in place of one Ti, 0.2 Å from site 2, with like sites only 2.93 Å apart, 12 neighbours at 2.66–3.30 Å and the next at 3.77)\n    -0.37 eV, counted as 11.5 sites/nm² (in place of one Ti, 0.1 Å from site 3, with like sites only 2.95 Å apart, 12 neighbours at 2.65–3.32 Å and the next at 3.79)\n    -0.16 eV, counted as 23.0 sites/nm² (in place of one Ti, 0.1 Å from site 6, with like sites only 2.92 Å apart, 12 neighbours at 2.79–2.96 Å and the next at 4.04)\nTo the three boundaries together, at 650 K and a quarter of a monolayer, the free energy of segregation is -0.40 eV. It would be -0.44 without the vibrations and thermal expansion, which are the learned potential's, on the structures that it relaxed.", "cells": [{"cell": "clean grain", "k_mesh": [5, 5, 4], "energy_eV": -240419.26746947475, "stress_GPa": [[-0.0823, -0.0, 0.0], [-0.0, -0.0823, 0.0], [0.0, 0.0, -0.0944]], "total_site_moment_bohr_magnetons": 0.0, "start_made_by": "the ideal lattice", "start_angstrom": {"symbols": ["Ti", "Ti", "Ti", "Ti", "Ti", "Ti", "Ti", "Ti", "Ti", "Ti", "Ti", "Ti", "Ti", "Ti", "Ti", "Ti", "Ti", "Ti", "Ti", "Ti", "Ti", "Ti", "Ti", "Ti", "Ti", "Ti", "Ti", "Ti", "Ti", "Ti", "Ti", "Ti", "Ti", "Ti", "Ti", "Ti", "Ti", "Ti", "Ti", "Ti", "Ti", "Ti", "Ti", "Ti", "Ti", "Ti", "Ti", "Ti", "Ti", "Ti", "Ti", "Ti", "Ti", "Ti", "Ti", "Ti", "Ti", "Ti", "Ti", "Ti", "Ti", "Ti", "Ti", "Ti", "Ti", "Ti", "Ti", "Ti", "Ti", "Ti", "Ti", "Ti", "Ti", "Ti", "Ti", "Ti", "Ti", "Ti", "Ti", "Ti", "Ti", "Ti", "Ti", "Ti", "Ti", "Ti", "Ti", "Ti", "Ti", "Ti", "Ti", "Ti", "Ti", "Ti", "Ti", "Ti"], "cell": [[11.7404, 0.0, 0.0], [-5.8702, 10.167485, 0.0], [0.0, 0.0, 13.9107]], "positions": [[0.0, 0.0, 0.0], [0.0, 1.694581, 2.31845], [0.0, 0.0, 4.6369], [0.0, 1.694581, 6.95535], [0.0, 0.0, 9.2738], [0.0, 1.694581, 11.59225], [-1.46755, 2.541871, 0.0], [-1.46755, 4.236452, 2.31845], [-1.46755, 2.541871, 4.6369], [-1.46755, 4.236452, 6.95535], [-1.46755, 2.541871, 9.2738], [-1.46755, 4.236452, 11.59225], [-2.9351, 5.083742, 0.0], [-2.9351, 6.778323, 2.31845], [-2.9351, 5.083742, 4.6369], [-2.9351, 6.778323, 6.95535], [-2.9351, 5.083742, 9.2738], [-2.9351, 6.778323, 11.59225], [-4.40265, 7.625613, 0.0], [-4.40265, 9.320194, 2.31845], [-4.40265, 7.625613, 4.6369], [-4.40265, 9.320194, 6.95535], [-4.40265, 7.625613, 9.2738], [-4.40265, 9.320194, 11.59225], [2.9351, 0.0, 0.0], [2.9351, 1.694581, 2.31845], [2.9351, 0.0, 4.6369], [2.9351, 1.694581, 6.95535], [2.9351, 0.0, 9.2738], [2.9351, 1.694581, 11.59225], [1.46755, 2.541871, 0.0], [1.46755, 4.236452, 2.31845], [1.46755, 2.541871, 4.6369], [1.46755, 4.236452, 6.95535], [1.46755, 2.541871, 9.2738], [1.46755, 4.236452, 11.59225], [0.0, 5.083742, 0.0], [0.0, 6.778323, 2.31845], [0.0, 5.083742, 4.6369], [0.0, 6.778323, 6.95535], [0.0, 5.083742, 9.2738], [0.0, 6.778323, 11.59225], [-1.46755, 7.625613, 0.0], [-1.46755, 9.320194, 2.31845], [-1.46755, 7.625613, 4.6369], [-1.46755, 9.320194, 6.95535], [-1.46755, 7.625613, 9.2738], [-1.46755, 9.320194, 11.59225], [5.8702, 0.0, 0.0], [5.8702, 1.694581, 2.31845], [5.8702, 0.0, 4.6369], [5.8702, 1.694581, 6.95535], [5.8702, 0.0, 9.2738], [5.8702, 1.694581, 11.59225], [4.40265, 2.541871, 0.0], [4.40265, 4.236452, 2.31845], [4.40265, 2.541871, 4.6369], [4.40265, 4.236452, 6.95535], [4.40265, 2.541871, 9.2738], [4.40265, 4.236452, 11.59225], [2.9351, 5.083742, 0.0], [2.9351, 6.778323, 2.31845], [2.9351, 5.083742, 4.6369], [2.9351, 6.778323, 6.95535], [2.9351, 5.083742, 9.2738], [2.9351, 6.778323, 11.59225], [1.46755, 7.625613, 0.0], [1.46755, 9.320194, 2.31845], [1.46755, 7.625613, 4.6369], [1.46755, 9.320194, 6.95535], [1.46755, 7.625613, 9.2738], [1.46755, 9.320194, 11.59225], [8.8053, 0.0, 0.0], [8.8053, 1.694581, 2.31845], [8.8053, 0.0, 4.6369], [8.8053, 1.694581, 6.95535], [8.8053, 0.0, 9.2738], [8.8053, 1.694581, 11.59225], [7.33775, 2.541871, 0.0], [7.33775, 4.236452, 2.31845], [7.33775, 2.541871, 4.6369], [7.33775, 4.236452, 6.95535], [7.33775, 2.541871, 9.2738], [7.33775, 4.236452, 11.59225], [5.8702, 5.083742, 0.0], [5.8702, 6.778323, 2.31845], [5.8702, 5.083742, 4.6369], [5.8702, 6.778323, 6.95535], [5.8702, 5.083742, 9.2738], [5.8702, 6.778323, 11.59225], [4.40265, 7.625613, 0.0], [4.40265, 9.320194, 2.31845], [4.40265, 7.625613, 4.6369], [4.40265, 9.320194, 6.95535], [4.40265, 7.625613, 9.2738], [4.40265, 9.320194, 11.59225]]}, "relaxed_by_dft_angstrom": {"symbols": ["Ti", "Ti", "Ti", "Ti", "Ti", "Ti", "Ti", "Ti", "Ti", "Ti", "Ti", "Ti", "Ti", "Ti", "Ti", "Ti", "Ti", "Ti", "Ti", "Ti", "Ti", "Ti", "Ti", "Ti", "Ti", "Ti", "Ti", "Ti", "Ti", "Ti", "Ti", "Ti", "Ti", "Ti", "Ti", "Ti", "Ti", "Ti", "Ti", "Ti", "Ti", "Ti", "Ti", "Ti", "Ti", "Ti", "Ti", "Ti", "Ti", "Ti", "Ti", "Ti", "Ti", "Ti", "Ti", "Ti", "Ti", "Ti", "Ti", "Ti", "Ti", "Ti", "Ti", "Ti", "Ti", "Ti", "Ti", "Ti", "Ti", "Ti", "Ti", "Ti", "Ti", "Ti", "Ti", "Ti", "Ti", "Ti", "Ti", "Ti", "Ti", "Ti", "Ti", "Ti", "Ti", "Ti", "Ti", "Ti", "Ti", "Ti", "Ti", "Ti", "Ti", "Ti", "Ti", "Ti"], "cell": [[11.7404, 0.0, 0.0], [-5.8702, 10.167485, 0.0], [0.0, 0.0, 13.9107]], "positions": [[-0.0, -0.0, -0.0], [0.0, 1.694581, 2.31845], [-0.0, -0.0, 4.6369], [0.0, 1.694581, 6.95535], [-0.0, -0.0, 9.2738], [0.0, 1.694581, 11.59225], [-1.46755, 2.541871, -0.0], [-1.46755, 4.236452, 2.31845], [-1.46755, 2.541871, 4.6369], [-1.46755, 4.236452, 6.95535], [-1.46755, 2.541871, 9.2738], [-1.46755, 4.236452, 11.59225], [-2.9351, 5.083742, -0.0], [-2.9351, 6.778323, 2.31845], [-2.9351, 5.083742, 4.6369], [-2.9351, 6.778323, 6.95535], [-2.9351, 5.083742, 9.2738], [-2.9351, 6.778323, 11.59225], [-4.40265, 7.625613, -0.0], [-4.40265, 9.320194, 2.31845], [-4.40265, 7.625613, 4.6369], [-4.40265, 9.320194, 6.95535], [-4.40265, 7.625613, 9.2738], [-4.40265, 9.320194, 11.59225], [2.9351, -0.0, -0.0], [2.9351, 1.694581, 2.31845], [2.9351, -0.0, 4.6369], [2.9351, 1.694581, 6.95535], [2.9351, -0.0, 9.2738], [2.9351, 1.694581, 11.59225], [1.46755, 2.541871, -0.0], [1.46755, 4.236452, 2.31845], [1.46755, 2.541871, 4.6369], [1.46755, 4.236452, 6.95535], [1.46755, 2.541871, 9.2738], [1.46755, 4.236452, 11.59225], [-0.0, 5.083742, -0.0], [-0.0, 6.778323, 2.31845], [-0.0, 5.083742, 4.6369], [-0.0, 6.778323, 6.95535], [-0.0, 5.083742, 9.2738], [-0.0, 6.778323, 11.59225], [-1.46755, 7.625613, -0.0], [-1.46755, 9.320194, 2.31845], [-1.46755, 7.625613, 4.6369], [-1.46755, 9.320194, 6.95535], [-1.46755, 7.625613, 9.2738], [-1.46755, 9.320194, 11.59225], [5.8702, -0.0, -0.0], [5.8702, 1.694581, 2.31845], [5.8702, -0.0, 4.6369], [5.8702, 1.694581, 6.95535], [5.8702, -0.0, 9.2738], [5.8702, 1.694581, 11.59225], [4.40265, 2.541871, -0.0], [4.40265, 4.236452, 2.31845], [4.40265, 2.541871, 4.6369], [4.40265, 4.236452, 6.95535], [4.40265, 2.541871, 9.2738], [4.40265, 4.236452, 11.59225], [2.9351, 5.083742, -0.0], [2.9351, 6.778323, 2.31845], [2.9351, 5.083742, 4.6369], [2.9351, 6.778323, 6.95535], [2.9351, 5.083742, 9.2738], [2.9351, 6.778323, 11.59225], [1.46755, 7.625613, -0.0], [1.46755, 9.320194, 2.31845], [1.46755, 7.625613, 4.6369], [1.46755, 9.320194, 6.95535], [1.46755, 7.625613, 9.2738], [1.46755, 9.320194, 11.59225], [8.8053, -0.0, -0.0], [8.8053, 1.694581, 2.31845], [8.8053, -0.0, 4.6369], [8.8053, 1.694581, 6.95535], [8.8053, -0.0, 9.2738], [8.8053, 1.694581, 11.59225], [7.33775, 2.541871, -0.0], [7.33775, 4.236452, 2.31845], [7.33775, 2.541871, 4.6369], [7.33775, 4.236452, 6.95535], [7.33775, 2.541871, 9.2738], [7.33775, 4.236452, 11.59225], [5.8702, 5.083742, -0.0], [5.8702, 6.778323, 2.31845], [5.8702, 5.083742, 4.6369], [5.8702, 6.778323, 6.95535], [5.8702, 5.083742, 9.2738], [5.8702, 6.778323, 11.59225], [4.40265, 7.625613, -0.0], [4.40265, 9.320194, 2.31845], [4.40265, 7.625613, 4.6369], [4.40265, 9.320194, 6.95535], [4.40265, 7.625613, 9.2738], [4.40265, 9.320194, 11.59225]]}}, {"cell": "grain with one W", "site": "in place of one Ti, 12 neighbours at 2.85–2.90 Å and the next at 4.13", "energy_from_the_grain_eV": 0.0, "k_mesh": [5, 5, 4], "energy_eV": -248311.388171987, "stress_GPa": [[0.1524, -0.0, -0.0], [-0.0, 0.1524, -0.0], [-0.0, -0.0, -0.0618]], "total_site_moment_bohr_magnetons": 0.0, "start_made_by": "relaxation in the learned potential PET-MAD", "start_angstrom": {"symbols": ["W", "Ti", "Ti", "Ti", "Ti", "Ti", "Ti", "Ti", "Ti", "Ti", "Ti", "Ti", "Ti", "Ti", "Ti", "Ti", "Ti", "Ti", "Ti", "Ti", "Ti", "Ti", "Ti", "Ti", "Ti", "Ti", "Ti", "Ti", "Ti", "Ti", "Ti", "Ti", "Ti", "Ti", "Ti", "Ti", "Ti", "Ti", "Ti", "Ti", "Ti", "Ti", "Ti", "Ti", "Ti", "Ti", "Ti", "Ti", "Ti", "Ti", "Ti", "Ti", "Ti", "Ti", "Ti", "Ti", "Ti", "Ti", "Ti", "Ti", "Ti", "Ti", "Ti", "Ti", "Ti", "Ti", "Ti", "Ti", "Ti", "Ti", "Ti", "Ti", "Ti", "Ti", "Ti", "Ti", "Ti", "Ti", "Ti", "Ti", "Ti", "Ti", "Ti", "Ti", "Ti", "Ti", "Ti", "Ti", "Ti", "Ti", "Ti", "Ti", "Ti", "Ti", "Ti", "Ti"], "cell": [[11.7404, 0.0, 0.0], [-5.8702, 10.167485, 0.0], [0.0, 0.0, 13.9107]], "positions": [[0.000944, 0.003896, 0.004883], [0.000944, 1.674186, 2.314292], [0.000944, 0.003896, 4.657157], [0.000944, 1.707344, 6.960233], [0.000944, 0.003896, 9.263309], [0.000944, 1.674186, 11.606175], [-1.451582, 2.516706, 0.004883], [-1.462934, 4.237262, 2.320019], [-1.464343, 2.54544, 4.638018], [-1.469418, 4.239957, 6.960233], [-1.464343, 2.54544, 9.282448], [-1.462934, 4.237262, 11.600447], [-2.937838, 5.085512, 0.004883], [-2.934993, 6.786942, 2.320019], [-2.932828, 5.088405, 4.638339], [-2.935901, 6.779979, 6.960233], [-2.932828, 5.088405, 9.282128], [-2.934993, 6.786942, 11.600447], [-4.419362, 7.657052, 0.004883], [-4.422743, 9.336236, 2.314292], [-4.400858, 7.631633, 4.638018], [-4.394027, 9.319657, 6.960233], [-4.400858, 7.631633, 9.282448], [-4.422743, 9.336236, 11.606175], [2.903364, 0.005415, 0.004883], [2.952107, 1.707751, 2.327086], [2.934629, 0.0021, 4.638018], [2.930216, 1.695112, 6.960233], [2.934629, 0.0021, 9.282448], [2.952107, 1.707751, 11.59338], [1.45347, 2.516706, 0.004883], [1.464823, 4.237262, 2.320019], [1.466231, 2.54544, 4.638018], [1.471306, 4.239957, 6.960233], [1.466231, 2.54544, 9.282448], [1.464823, 4.237262, 11.600447], [0.000944, 5.088858, 0.004883], [0.000944, 6.782219, 2.322307], [0.000944, 5.086665, 4.642512], [0.000944, 6.782219, 6.960233], [0.000944, 5.086665, 9.277954], [0.000944, 6.782219, 11.59816], [-1.46555, 7.6289, 0.004883], [-1.471115, 9.322454, 2.320019], [-1.467449, 7.629996, 4.642512], [-1.465538, 9.326722, 6.960233], [-1.467449, 7.629996, 9.277954], [-1.471115, 9.322454, 11.600447], [5.871144, 0.008148, 0.004883], [5.871144, 1.701279, 2.325749], [5.871144, 0.002362, 4.638339], [5.871144, 1.696718, 6.960233], [5.871144, 0.002362, 9.282128], [5.871144, 1.701279, 11.594717], [4.399941, 2.543658, 0.004883], [4.406021, 4.238947, 2.325749], [4.40373, 2.545846, 4.646805], [4.40207, 4.241228, 6.960233], [4.40373, 2.545846, 9.273661], [4.406021, 4.238947, 11.594717], [2.939727, 5.085512, 0.004883], [2.936881, 6.786942, 2.320019], [2.934716, 5.088405, 4.638339], [2.937789, 6.779979, 6.960233], [2.934716, 5.088405, 9.282128], [2.936881, 6.786942, 11.600447], [1.467438, 7.6289, 0.004883], [1.473003, 9.322454, 2.320019], [1.469337, 7.629996, 4.642512], [1.467426, 9.326722, 6.960233], [1.469337, 7.629996, 9.277954], [1.473003, 9.322454, 11.600447], [8.838924, 0.005415, 0.004883], [8.790181, 1.707751, 2.327086], [8.807659, 0.0021, 4.638018], [8.812072, 1.695112, 6.960233], [8.807659, 0.0021, 9.282448], [8.790181, 1.707751, 11.59338], [7.342347, 2.543658, 0.004883], [7.336267, 4.238947, 2.325749], [7.338558, 2.545846, 4.646805], [7.340218, 4.241228, 6.960233], [7.338558, 2.545846, 9.273661], [7.336267, 4.238947, 11.594717], [5.871144, 5.091856, 0.004883], [5.871144, 6.763671, 2.327086], [5.871144, 5.087481, 4.646805], [5.871144, 6.788949, 6.960233], [5.871144, 5.087481, 9.273661], [5.871144, 6.763671, 11.59338], [4.42125, 7.657052, 0.004883], [4.424631, 9.336236, 2.314292], [4.402746, 7.631633, 4.638018], [4.395915, 9.319657, 6.960233], [4.402746, 7.631633, 9.282448], [4.424631, 9.336236, 11.606175]]}, "relaxed_by_dft_angstrom": {"symbols": ["W", "Ti", "Ti", "Ti", "Ti", "Ti", "Ti", "Ti", "Ti", "Ti", "Ti", "Ti", "Ti", "Ti", "Ti", "Ti", "Ti", "Ti", "Ti", "Ti", "Ti", "Ti", "Ti", "Ti", "Ti", "Ti", "Ti", "Ti", "Ti", "Ti", "Ti", "Ti", "Ti", "Ti", "Ti", "Ti", "Ti", "Ti", "Ti", "Ti", "Ti", "Ti", "Ti", "Ti", "Ti", "Ti", "Ti", "Ti", "Ti", "Ti", "Ti", "Ti", "Ti", "Ti", "Ti", "Ti", "Ti", "Ti", "Ti", "Ti", "Ti", "Ti", "Ti", "Ti", "Ti", "Ti", "Ti", "Ti", "Ti", "Ti", "Ti", "Ti", "Ti", "Ti", "Ti", "Ti", "Ti", "Ti", "Ti", "Ti", "Ti", "Ti", "Ti", "Ti", "Ti", "Ti", "Ti", "Ti", "Ti", "Ti", "Ti", "Ti", "Ti", "Ti", "Ti", "Ti"], "cell": [[11.7404, 0.0, 0.0], [-5.8702, 10.167485, 0.0], [0.0, 0.0, 13.9107]], "positions": [[0.000944, 0.003896, 0.004883], [0.000944, 1.663725, 2.32661], [0.000944, 0.003896, 4.656035], [0.000944, 1.716212, 6.960233], [0.000944, 0.003896, 9.264431], [0.000944, 1.663725, 11.593856], [-1.456933, 2.513863, 0.004883], [-1.461628, 4.236896, 2.313538], [-1.469594, 2.550001, 4.639809], [-1.470531, 4.240302, 6.960233], [-1.469594, 2.550001, 9.280657], [-1.461628, 4.236896, 11.606928], [-2.937911, 5.08547, 0.004883], [-2.934657, 6.788256, 2.313538], [-2.932668, 5.088497, 4.632943], [-2.936159, 6.778843, 6.960233], [-2.932668, 5.088497, 9.287523], [-2.934657, 6.788256, 11.606928], [-4.424499, 7.653839, 0.004883], [-4.431802, 9.341466, 2.32661], [-4.399534, 7.624805, 4.639809], [-4.386347, 9.315223, 6.960233], [-4.399534, 7.624805, 9.280657], [-4.431802, 9.341466, 11.593856], [2.903577, 0.011471, 0.004883], [2.955184, 1.709527, 2.330315], [2.941205, 0.004367, 4.639809], [2.925919, 1.692631, 6.960233], [2.941205, 0.004367, 9.280657], [2.955184, 1.709527, 11.590152], [1.458821, 2.513863, 0.004883], [1.463516, 4.236896, 2.313538], [1.471482, 2.550001, 4.639809], [1.472419, 4.240302, 6.960233], [1.471482, 2.550001, 9.280657], [1.463516, 4.236896, 11.606928], [0.000944, 5.079007, 0.004883], [0.000944, 6.782219, 2.319766], [0.000944, 5.088508, 4.640321], [0.000944, 6.782219, 6.960233], [0.000944, 5.088508, 9.280145], [0.000944, 6.782219, 11.6007], [-1.474081, 7.633825, 0.004883], [-1.472085, 9.321506, 2.313538], [-1.465853, 7.629075, 4.640321], [-1.464683, 9.327513, 6.960233], [-1.465853, 7.629075, 9.280145], [-1.472085, 9.321506, 11.606928], [5.871144, 0.008232, 0.004883], [5.871144, 1.701545, 2.32375], [5.871144, 0.002178, 4.632943], [5.871144, 1.693659, 6.960233], [5.871144, 0.002178, 9.287523], [5.871144, 1.701545, 11.596717], [4.397373, 2.542175, 0.004883], [4.406251, 4.238814, 2.32375], [4.405301, 2.546753, 4.648063], [4.399422, 4.242757, 6.960233], [4.405301, 2.546753, 9.272403], [4.406251, 4.238814, 11.596717], [2.939799, 5.08547, 0.004883], [2.936545, 6.788256, 2.313538], [2.934556, 5.088497, 4.632943], [2.938047, 6.778843, 6.960233], [2.934556, 5.088497, 9.287523], [2.936545, 6.788256, 11.606928], [1.475969, 7.633825, 0.004883], [1.473973, 9.321506, 2.313538], [1.467741, 7.629075, 4.640321], [1.466571, 9.327513, 6.960233], [1.467741, 7.629075, 9.280145], [1.473973, 9.321506, 11.606928], [8.838711, 0.011471, 0.004883], [8.787104, 1.709527, 2.330315], [8.801083, 0.004367, 4.639809], [8.816369, 1.692631, 6.960233], [8.801083, 0.004367, 9.280657], [8.787104, 1.709527, 11.590152], [7.344916, 2.542175, 0.004883], [7.336037, 4.238814, 2.32375], [7.336987, 2.546753, 4.648063], [7.342866, 4.242757, 6.960233], [7.336987, 2.546753, 9.272403], [7.336037, 4.238814, 11.596717], [5.871144, 5.094822, 0.004883], [5.871144, 6.760118, 2.330315], [5.871144, 5.085667, 4.648063], [5.871144, 6.793911, 6.960233], [5.871144, 5.085667, 9.272403], [5.871144, 6.760118, 11.590152], [4.426387, 7.653839, 0.004883], [4.43369, 9.341466, 2.32661], [4.401422, 7.624805, 4.639809], [4.388235, 9.315223, 6.960233], [4.401422, 7.624805, 9.280657], [4.43369, 9.341466, 11.593856]]}}, {"cell": "clean Σ13(31-40) tilt boundary", "k_mesh": [4, 3, 2], "energy_eV": -280478.9120762817, "stress_GPa": [[-3.136, -0.0759, -0.1435], [-0.0759, -0.3206, -0.0244], [-0.1435, -0.0244, -0.8672]], "total_site_moment_bohr_magnetons": 0.0, "start_made_by": "relaxation in the learned potential PET-MAD", "start_angstrom": {"symbols": ["Ti", "Ti", "Ti", "Ti", "Ti", "Ti", "Ti", "Ti", "Ti", "Ti", "Ti", "Ti", "Ti", "Ti", "Ti", "Ti", "Ti", "Ti", "Ti", "Ti", "Ti", "Ti", "Ti", "Ti", "Ti", "Ti", "Ti", "Ti", "Ti", "Ti", "Ti", "Ti", "Ti", "Ti", "Ti", "Ti", "Ti", "Ti", "Ti", "Ti", "Ti", "Ti", "Ti", "Ti", "Ti", "Ti", "Ti", "Ti", "Ti", "Ti", "Ti", "Ti", "Ti", "Ti", "Ti", "Ti", "Ti", "Ti", "Ti", "Ti", "Ti", "Ti", "Ti", "Ti", "Ti", "Ti", "Ti", "Ti", "Ti", "Ti", "Ti", "Ti", "Ti", "Ti", "Ti", "Ti", "Ti", "Ti", "Ti", "Ti", "Ti", "Ti", "Ti", "Ti", "Ti", "Ti", "Ti", "Ti", "Ti", "Ti", "Ti", "Ti", "Ti", "Ti", "Ti", "Ti", "Ti", "Ti", "Ti", "Ti", "Ti", "Ti", "Ti", "Ti", "Ti", "Ti", "Ti", "Ti", "Ti", "Ti", "Ti", "Ti"], "cell": [[9.2738, 0.0, 0.0], [0.0, 10.582654, 0.0], [2.086605, -4.938572, 19.524311]], "positions": [[8.28454, 0.054344, 15.128377], [10.50137, 6.194177, 14.885966], [7.538523, 2.852863, 15.818952], [10.363365, -1.494287, 15.483573], [8.005874, 5.680644, 16.382661], [10.213457, 1.228113, 16.4364], [7.984972, -2.030272, 17.153544], [10.044853, 4.093215, 16.814181], [7.900077, 0.761094, 18.014877], [10.309619, -3.689929, 17.655989], [7.80404, 3.67524, 18.53224], [10.24223, -0.876169, 18.376243], [7.956606, -4.107916, 19.294708], [10.191912, 2.090138, 19.084585], [1.199149, 3.616692, 0.462917], [3.434455, 9.814746, 0.252795], [1.148831, 6.582999, 1.17126], [3.587021, 2.03159, 1.015263], [1.081442, 9.396759, 1.891513], [3.490984, 4.945736, 1.532626], [1.346208, 1.613615, 2.733321], [3.40609, 7.737102, 2.393959], [1.177604, 4.478717, 3.111103], [3.385187, 0.026186, 3.164842], [1.027696, 7.201117, 4.06393], [3.852539, 2.853967, 3.72855], [0.889691, -0.487348, 4.661536], [3.106521, 5.652486, 4.419126], [9.22433, 2.667513, 14.161333], [3.19349, -2.632634, 14.402546], [8.777668, 5.357126, 13.477312], [1.925109, 0.89383, 13.749151], [9.54044, -2.452385, 12.815077], [2.073404, 3.833525, 13.125368], [9.078475, 0.382243, 12.218897], [2.203842, 6.518549, 12.106542], [9.113709, 3.333952, 11.418415], [2.378839, -1.214925, 11.834881], [9.151986, 6.068601, 10.530876], [2.144233, 1.670867, 11.042547], [9.231581, -1.655996, 10.125378], [2.240914, 4.457767, 10.149531], [9.150147, 1.249063, 9.397972], [2.15948, 7.362826, 9.422124], [9.246828, 4.035963, 8.504955], [2.239075, -0.361771, 9.016626], [9.012222, 6.921755, 7.712621], [2.277352, 2.372878, 8.129088], [9.187219, -0.811719, 7.44096], [2.312587, 5.324586, 7.328606], [9.317657, 1.873305, 6.422135], [1.850622, 8.159215, 6.732426], [9.465952, 4.813, 5.798351], [2.613393, 0.349703, 6.07019], [8.197571, 8.339464, 5.144956], [2.166732, 3.039317, 5.38617], [3.64764, 0.054344, 15.128377], [5.86447, 6.194177, 14.885966], [2.901623, 2.852863, 15.818952], [5.726465, -1.494287, 15.483573], [3.368974, 5.680644, 16.382661], [5.576557, 1.228113, 16.4364], [3.348072, -2.030272, 17.153544], [5.407953, 4.093215, 16.814181], [3.263177, 0.761094, 18.014877], [5.672719, -3.689929, 17.655989], [3.16714, 3.67524, 18.53224], [5.60533, -0.876169, 18.376243], [3.319706, -4.107916, 19.294708], [5.555012, 2.090138, 19.084585], [5.836049, 3.616692, 0.462917], [8.071355, 9.814746, 0.252795], [5.785731, 6.582999, 1.17126], [8.223921, 2.03159, 1.015263], [5.718342, 9.396759, 1.891513], [8.127884, 4.945736, 1.532626], [5.983108, 1.613615, 2.733321], [8.04299, 7.737102, 2.393959], [5.814504, 4.478717, 3.111103], [8.022087, 0.026186, 3.164842], [5.664596, 7.201117, 4.06393], [8.489439, 2.853967, 3.72855], [5.526591, -0.487348, 4.661536], [7.743421, 5.652486, 4.419126], [4.58743, 2.667513, 14.161333], [7.83039, -2.632634, 14.402546], [4.140768, 5.357126, 13.477312], [6.562009, 0.89383, 13.749151], [4.90354, -2.452385, 12.815077], [6.710304, 3.833525, 13.125368], [4.441575, 0.382243, 12.218897], [6.840742, 6.518549, 12.106542], [4.476809, 3.333952, 11.418415], [7.015739, -1.214925, 11.834881], [4.515086, 6.068601, 10.530876], [6.781133, 1.670867, 11.042547], [4.594681, -1.655996, 10.125378], [6.877814, 4.457767, 10.149531], [4.513247, 1.249063, 9.397972], [6.79638, 7.362826, 9.422124], [4.609928, 4.035963, 8.504955], [6.875975, -0.361771, 9.016626], [4.375322, 6.921755, 7.712621], [6.914252, 2.372878, 8.129088], [4.550319, -0.811719, 7.44096], [6.949487, 5.324586, 7.328606], [4.680757, 1.873305, 6.422135], [6.487522, 8.159215, 6.732426], [4.829052, 4.813, 5.798351], [7.250293, 0.349703, 6.07019], [3.560671, 8.339464, 5.144956], [6.803632, 3.039317, 5.38617]]}, "relaxed_by_dft_angstrom": {"symbols": ["Ti", "Ti", "Ti", "Ti", "Ti", "Ti", "Ti", "Ti", "Ti", "Ti", "Ti", "Ti", "Ti", "Ti", "Ti", "Ti", "Ti", "Ti", "Ti", "Ti", "Ti", "Ti", "Ti", "Ti", "Ti", "Ti", "Ti", "Ti", "Ti", "Ti", "Ti", "Ti", "Ti", "Ti", "Ti", "Ti", "Ti", "Ti", "Ti", "Ti", "Ti", "Ti", "Ti", "Ti", "Ti", "Ti", "Ti", "Ti", "Ti", "Ti", "Ti", "Ti", "Ti", "Ti", "Ti", "Ti", "Ti", "Ti", "Ti", "Ti", "Ti", "Ti", "Ti", "Ti", "Ti", "Ti", "Ti", "Ti", "Ti", "Ti", "Ti", "Ti", "Ti", "Ti", "Ti", "Ti", "Ti", "Ti", "Ti", "Ti", "Ti", "Ti", "Ti", "Ti", "Ti", "Ti", "Ti", "Ti", "Ti", "Ti", "Ti", "Ti", "Ti", "Ti", "Ti", "Ti", "Ti", "Ti", "Ti", "Ti", "Ti", "Ti", "Ti", "Ti", "Ti", "Ti", "Ti", "Ti", "Ti", "Ti", "Ti", "Ti"], "cell": [[9.2738, 0.0, 0.0], [0.0, 10.582654, 0.0], [2.086605, -4.938572, 19.524311]], "positions": [[8.266245, -0.003844, 15.125327], [10.488684, 6.119645, 14.911225], [7.601742, 2.863128, 15.837667], [10.343627, -1.551484, 15.533203], [7.991599, 5.681297, 16.443662], [10.244124, 1.194685, 16.413109], [7.950306, -2.040427, 17.19225], [10.093816, 4.073308, 16.882448], [7.910004, 0.767075, 17.980974], [10.285554, -3.683872, 17.661337], [7.833141, 3.657098, 18.557568], [10.222191, -0.878294, 18.394464], [7.947344, -4.088056, 19.29952], [10.214422, 2.043683, 19.083473], [1.176639, 3.663147, 0.464029], [3.443718, 9.794886, 0.247982], [1.16887, 6.585124, 1.153038], [3.55792, 2.049732, 0.989935], [1.105507, 9.390702, 1.886165], [3.481057, 4.939755, 1.566528], [1.297245, 1.633522, 2.665054], [3.440755, 7.747257, 2.355253], [1.146937, 4.512145, 3.134393], [3.399462, 0.025533, 3.103841], [1.047434, 7.258314, 4.0143], [3.789319, 2.843702, 3.709835], [0.902377, -0.412815, 4.636277], [3.124816, 5.710673, 4.422176], [9.23041, 2.62554, 14.116963], [3.206888, -2.692462, 14.452464], [8.82481, 5.311663, 13.444288], [1.936064, 0.812288, 13.72427], [9.512648, -2.419723, 12.813399], [2.11737, 3.764682, 13.100728], [9.10428, 0.410212, 12.159538], [2.169004, 6.491472, 12.125931], [9.143169, 3.333716, 11.389454], [2.366476, -1.235673, 11.780823], [9.128286, 6.096689, 10.534258], [2.159727, 1.670412, 11.020416], [9.245279, -1.649528, 10.119512], [2.241889, 4.450624, 10.15898], [9.149172, 1.256206, 9.388523], [2.145783, 7.356358, 9.427991], [9.231334, 4.036418, 8.527087], [2.262776, -0.389859, 9.013244], [9.024585, 6.942502, 7.76668], [2.247892, 2.373114, 8.158049], [9.222057, -0.784643, 7.421572], [2.286781, 5.296618, 7.387965], [9.273691, 1.942148, 6.446775], [1.878413, 8.126553, 6.734103], [9.454997, 4.894541, 5.823233], [2.566251, 0.395167, 6.103214], [8.184173, 8.399292, 5.095038], [2.160651, 3.08129, 5.43054], [3.629345, -0.003844, 15.125327], [5.851784, 6.119645, 14.911225], [2.964842, 2.863128, 15.837667], [5.706727, -1.551484, 15.533203], [3.354699, 5.681297, 16.443662], [5.607224, 1.194685, 16.413109], [3.313406, -2.040427, 17.19225], [5.456916, 4.073308, 16.882448], [3.273104, 0.767075, 17.980974], [5.648654, -3.683872, 17.661337], [3.196241, 3.657098, 18.557568], [5.585291, -0.878294, 18.394464], [3.310444, -4.088056, 19.29952], [5.577522, 2.043683, 19.083473], [5.813539, 3.663147, 0.464029], [8.080618, 9.794886, 0.247982], [5.80577, 6.585124, 1.153038], [8.19482, 2.049732, 0.989935], [5.742407, 9.390702, 1.886165], [8.117957, 4.939755, 1.566528], [5.934145, 1.633522, 2.665054], [8.077655, 7.747257, 2.355253], [5.783837, 4.512145, 3.134393], [8.036362, 0.025533, 3.103841], [5.684334, 7.258314, 4.0143], [8.426219, 2.843702, 3.709835], [5.539277, -0.412815, 4.636277], [7.761716, 5.710673, 4.422176], [4.59351, 2.62554, 14.116963], [7.843788, -2.692462, 14.452464], [4.18791, 5.311663, 13.444288], [6.572964, 0.812288, 13.72427], [4.875748, -2.419723, 12.813399], [6.75427, 3.764682, 13.100728], [4.46738, 0.410212, 12.159538], [6.805904, 6.491472, 12.125931], [4.506269, 3.333716, 11.389454], [7.003376, -1.235673, 11.780823], [4.491386, 6.096689, 10.534258], [6.796627, 1.670412, 11.020416], [4.608379, -1.649528, 10.119512], [6.878789, 4.450624, 10.15898], [4.512272, 1.256206, 9.388523], [6.782683, 7.356358, 9.427991], [4.594434, 4.036418, 8.527087], [6.899676, -0.389859, 9.013244], [4.387685, 6.942502, 7.76668], [6.884792, 2.373114, 8.158049], [4.585157, -0.784643, 7.421572], [6.923681, 5.296618, 7.387965], [4.636791, 1.942148, 6.446775], [6.515313, 8.126553, 6.734103], [4.818097, 4.894541, 5.823233], [7.203151, 0.395167, 6.103214], [3.547273, 8.399292, 5.095038], [6.797551, 3.08129, 5.43054]]}}, {"cell": "Σ13(31-40) tilt boundary with one W", "site": "in place of one Ti, 0.1 Å from site 1, 3 neighbours at 2.37–2.61 Å and the next at 2.83", "energy_from_the_grain_eV": -0.592, "k_mesh": [4, 3, 2], "energy_eV": -288371.6259092266, "stress_GPa": [[-3.0884, -0.0552, -0.2121], [-0.0552, -0.1715, -0.1226], [-0.2121, -0.1226, -0.8018]], "total_site_moment_bohr_magnetons": 0.0, "start_made_by": "relaxation in the learned potential PET-MAD", "start_angstrom": {"symbols": ["Ti", "Ti", "Ti", "Ti", "Ti", "Ti", "Ti", "Ti", "Ti", "Ti", "Ti", "Ti", "Ti", "Ti", "Ti", "Ti", "Ti", "Ti", "Ti", "Ti", "Ti", "Ti", "Ti", "Ti", "Ti", "Ti", "Ti", "Ti", "Ti", "Ti", "Ti", "Ti", "Ti", "Ti", "Ti", "Ti", "Ti", "Ti", "Ti", "Ti", "Ti", "Ti", "Ti", "Ti", "Ti", "Ti", "Ti", "Ti", "Ti", "Ti", "Ti", "Ti", "Ti", "Ti", "Ti", "Ti", "Ti", "Ti", "Ti", "Ti", "Ti", "Ti", "Ti", "Ti", "Ti", "Ti", "Ti", "Ti", "Ti", "Ti", "Ti", "Ti", "Ti", "Ti", "Ti", "Ti", "Ti", "Ti", "Ti", "Ti", "Ti", "Ti", "Ti", "Ti", "Ti", "Ti", "Ti", "Ti", "W", "Ti", "Ti", "Ti", "Ti", "Ti", "Ti", "Ti", "Ti", "Ti", "Ti", "Ti", "Ti", "Ti", "Ti", "Ti", "Ti", "Ti", "Ti", "Ti", "Ti", "Ti", "Ti", "Ti"], "cell": [[9.2738, 0.0, 0.0], [0.0, 10.582654, 0.0], [2.086605, -4.938572, 19.524311]], "positions": [[8.280117, 0.027534, 15.142273], [10.482441, 6.12303, 14.908455], [7.609539, 2.882054, 15.840295], [10.332733, -1.527676, 15.557905], [8.001274, 5.7009, 16.455263], [10.247948, 1.221559, 16.42502], [7.952245, -2.037728, 17.19852], [10.102699, 4.094402, 16.895235], [7.91264, 0.776516, 17.983929], [10.300014, -3.663387, 17.655782], [7.836722, 3.659759, 18.565145], [10.221559, -0.867361, 18.405724], [7.956625, -4.083312, 19.301097], [10.218944, 2.053634, 19.093026], [1.177814, 3.669481, 0.465483], [3.450341, 9.800554, 0.256986], [1.17096, 6.585758, 1.157037], [3.559239, 2.051785, 0.997138], [1.109345, 9.391562, 1.889174], [3.481663, 4.942683, 1.572767], [1.299269, 1.630755, 2.670734], [3.442566, 7.749431, 2.360922], [1.148563, 4.507018, 3.13808], [3.402432, 0.025351, 3.114606], [1.048668, 7.253071, 4.016661], [3.796861, 2.838788, 3.717617], [0.903738, -0.417945, 4.643074], [3.131788, 5.706508, 4.423185], [9.243912, 2.651998, 14.122764], [3.188733, -2.678433, 14.44035], [8.818182, 5.328818, 13.455413], [1.937441, 0.847018, 13.732653], [9.527395, -2.406994, 12.83268], [2.125848, 3.804419, 13.091766], [9.118303, 0.423447, 12.17459], [2.189388, 6.54024, 12.102614], [9.146954, 3.343965, 11.391889], [2.362928, -1.208981, 11.796425], [9.118567, 6.096128, 10.554504], [2.15901, 1.688901, 11.027138], [9.251094, -1.654623, 10.133564], [2.234442, 4.466193, 10.162368], [9.147517, 1.238701, 9.403531], [2.112907, 7.336472, 9.394437], [9.224334, 4.035725, 8.541823], [2.267966, -0.399135, 9.03213], [9.017568, 6.928978, 7.754425], [2.242115, 2.36366, 8.16741], [9.226093, -0.798544, 7.438188], [2.286825, 5.278624, 7.378672], [9.272113, 1.931896, 6.455544], [1.874993, 8.116656, 6.727287], [9.45407, 4.878587, 5.826375], [2.566312, 0.385029, 6.117408], [8.183321, 8.399575, 5.0952], [2.161305, 3.066823, 5.431713], [3.642328, 0.010825, 15.10777], [5.864408, 6.127034, 14.915913], [2.971413, 2.883614, 15.829576], [5.703808, -1.548049, 15.537291], [3.366542, 5.703299, 16.43391], [5.607925, 1.210612, 16.417355], [3.3159, -2.024157, 17.203826], [5.462752, 4.086361, 16.889636], [3.276158, 0.777348, 17.977942], [5.656129, -3.677969, 17.673889], [3.201011, 3.664163, 18.557519], [5.588643, -0.86987, 18.4018], [3.315759, -4.084593, 19.299005], [5.580167, 2.049203, 19.088397], [5.813495, 3.66634, 0.468782], [8.087295, 9.80205, 0.253119], [5.806367, 6.584127, 1.15958], [8.198081, 2.055106, 0.997949], [5.748178, 9.391308, 1.892934], [8.118818, 4.945171, 1.574824], [5.935965, 1.630068, 2.671536], [8.079991, 7.748349, 2.361578], [5.785465, 4.506879, 3.139535], [8.039481, 0.028387, 3.113756], [5.68557, 7.254204, 4.016364], [8.431904, 2.840509, 3.716641], [5.539922, -0.418661, 4.646225], [7.766536, 5.707392, 4.42782], [4.597083, 2.639488, 14.114327], [7.832282, -2.660566, 14.436432], [4.227139, 5.346131, 13.430101], [6.560869, 0.794495, 13.737963], [4.958147, -2.327012, 12.870661], [6.764052, 3.767744, 13.098185], [4.478919, 0.403047, 12.149461], [6.75328, 6.522084, 12.132901], [4.505944, 3.333484, 11.394216], [6.996334, -1.219332, 11.785082], [4.481377, 6.099373, 10.524044], [6.80455, 1.681725, 11.02967], [4.593727, -1.726391, 10.167292], [6.869688, 4.45142, 10.165658], [4.512328, 1.237278, 9.404213], [6.784495, 7.338258, 9.393639], [4.588766, 4.021234, 8.537425], [6.894283, -0.404101, 9.028679], [4.380086, 6.930263, 7.768142], [6.883274, 2.362258, 8.167132], [4.585835, -0.808176, 7.446536], [6.919774, 5.279728, 7.383155], [4.635185, 1.925309, 6.462003], [6.511078, 8.116266, 6.72889], [4.817183, 4.881128, 5.82487], [7.202876, 0.386734, 6.116282], [3.547845, 8.397081, 5.099472], [6.793708, 3.066633, 5.432322]]}, "relaxed_by_dft_angstrom": {"symbols": ["Ti", "Ti", "Ti", "Ti", "Ti", "Ti", "Ti", "Ti", "Ti", "Ti", "Ti", "Ti", "Ti", "Ti", "Ti", "Ti", "Ti", "Ti", "Ti", "Ti", "Ti", "Ti", "Ti", "Ti", "Ti", "Ti", "Ti", "Ti", "Ti", "Ti", "Ti", "Ti", "Ti", "Ti", "Ti", "Ti", "Ti", "Ti", "Ti", "Ti", "Ti", "Ti", "Ti", "Ti", "Ti", "Ti", "Ti", "Ti", "Ti", "Ti", "Ti", "Ti", "Ti", "Ti", "Ti", "Ti", "Ti", "Ti", "Ti", "Ti", "Ti", "Ti", "Ti", "Ti", "Ti", "Ti", "Ti", "Ti", "Ti", "Ti", "Ti", "Ti", "Ti", "Ti", "Ti", "Ti", "Ti", "Ti", "Ti", "Ti", "Ti", "Ti", "Ti", "Ti", "Ti", "Ti", "Ti", "Ti", "W", "Ti", "Ti", "Ti", "Ti", "Ti", "Ti", "Ti", "Ti", "Ti", "Ti", "Ti", "Ti", "Ti", "Ti", "Ti", "Ti", "Ti", "Ti", "Ti", "Ti", "Ti", "Ti", "Ti"], "cell": [[9.2738, 0.0, 0.0], [0.0, 10.582654, 0.0], [2.086605, -4.938572, 19.524311]], "positions": [[8.265032, 0.016685, 15.146903], [10.470721, 6.145262, 14.914087], [7.613572, 2.871763, 15.845148], [10.340499, -1.527719, 15.551147], [7.999617, 5.685317, 16.448328], [10.239677, 1.222949, 16.422374], [7.96043, -2.040511, 17.19067], [10.108047, 4.091483, 16.894441], [7.91665, 0.771643, 17.991671], [10.300948, -3.672015, 17.660291], [7.841087, 3.661427, 18.562311], [10.233863, -0.87279, 18.395628], [7.959851, -4.086449, 19.306182], [10.225973, 2.054119, 19.09132], [1.185108, 3.667084, 0.459436], [3.453068, 9.797533, 0.261343], [1.176992, 6.587451, 1.152314], [3.56019, 2.052906, 0.993581], [1.111266, 9.39018, 1.891125], [3.491332, 4.941235, 1.567657], [1.297368, 1.630089, 2.662448], [3.443804, 7.745009, 2.361282], [1.154817, 4.507634, 3.129668], [3.401337, 0.025226, 3.114449], [1.042707, 7.251668, 4.016201], [3.791851, 2.839164, 3.718045], [0.899319, -0.412367, 4.646499], [3.117394, 5.705241, 4.432512], [9.248449, 2.649248, 14.12503], [3.16588, -2.654466, 14.383796], [8.837351, 5.328432, 13.438603], [1.953033, 0.843214, 13.730433], [9.532021, -2.400758, 12.830942], [2.12264, 3.82226, 13.101338], [9.112739, 0.414414, 12.178238], [2.16921, 6.541227, 12.093023], [9.138243, 3.338936, 11.400611], [2.370931, -1.223743, 11.784462], [9.117247, 6.084645, 10.522043], [2.148627, 1.68723, 11.040873], [9.243655, -1.665604, 10.144859], [2.234094, 4.455933, 10.165491], [9.142625, 1.242737, 9.409671], [2.112338, 7.342074, 9.38692], [9.220313, 4.025674, 8.542522], [2.261399, -0.394481, 9.031881], [9.013909, 6.93265, 7.732599], [2.246332, 2.364486, 8.176139], [9.215854, -0.798926, 7.443729], [2.280957, 5.272195, 7.389295], [9.270395, 1.936008, 6.462745], [1.873375, 8.116716, 6.723112], [9.455966, 4.877306, 5.816834], [2.560375, 0.387464, 6.119291], [8.176209, 8.40692, 5.092731], [2.159053, 3.070724, 5.434375], [3.611678, 0.015328, 15.14318], [5.860731, 6.140154, 14.92402], [2.971086, 2.882087, 15.836803], [5.707521, -1.541193, 15.512352], [3.370929, 5.703434, 16.420463], [5.610042, 1.208601, 16.41174], [3.33162, -2.044947, 17.18619], [5.471503, 4.088453, 16.884703], [3.275684, 0.775002, 17.977852], [5.670322, -3.685279, 17.672415], [3.20646, 3.669722, 18.554789], [5.594745, -0.871129, 18.391098], [3.31918, -4.085761, 19.293572], [5.585727, 2.047744, 19.085127], [5.819149, 3.662476, 0.4618], [8.088274, 9.799386, 0.258877], [5.811712, 6.588497, 1.15755], [8.201552, 2.058259, 0.996036], [5.749052, 9.386641, 1.897764], [8.126247, 4.945094, 1.566995], [5.933632, 1.631838, 2.665353], [8.082743, 7.745404, 2.361632], [5.791438, 4.506897, 3.135749], [8.038351, 0.028803, 3.111255], [5.679257, 7.249, 4.017963], [8.428801, 2.840188, 3.716796], [5.536821, -0.414153, 4.648473], [7.75398, 5.70633, 4.436274], [4.594741, 2.651133, 14.125699], [7.837501, -2.669164, 14.444433], [4.237919, 5.361288, 13.418607], [6.578683, 0.812726, 13.725916], [4.981626, -2.353842, 12.896872], [6.755529, 3.78302, 13.115824], [4.467224, 0.391102, 12.186066], [6.826278, 6.5615, 12.110829], [4.497781, 3.326669, 11.410918], [6.992858, -1.223832, 11.790176], [4.47855, 6.116582, 10.550498], [6.789288, 1.681092, 11.042222], [4.593752, -1.725446, 10.152442], [6.858519, 4.446869, 10.178921], [4.508392, 1.236922, 9.424173], [6.780055, 7.332666, 9.390209], [4.589051, 4.026718, 8.543141], [6.88509, -0.403559, 9.03243], [4.379921, 6.925534, 7.761053], [6.876796, 2.360069, 8.174719], [4.57799, -0.796639, 7.446097], [6.920062, 5.272644, 7.386929], [4.633358, 1.927882, 6.466109], [6.505533, 8.119422, 6.728037], [4.811343, 4.876297, 5.827455], [7.201017, 0.388109, 6.118241], [3.543578, 8.402122, 5.098357], [6.792087, 3.06801, 5.435377]]}}, {"cell": "Σ13(31-40) tilt boundary with one W", "site": "in place of one Ti, 0.2 Å from site 3, 3 neighbours at 2.36–2.60 Å and the next at 2.78", "energy_from_the_grain_eV": -0.557, "k_mesh": [4, 3, 2], "energy_eV": -288371.590667105, "stress_GPa": [[-3.1626, -0.039, -0.029], [-0.039, -0.1402, -0.0535], [-0.029, -0.0535, -0.8241]], "total_site_moment_bohr_magnetons": 0.0, "start_made_by": "relaxation in the learned potential PET-MAD", "start_angstrom": {"symbols": ["Ti", "Ti", "Ti", "Ti", "Ti", "Ti", "Ti", "Ti", "Ti", "Ti", "Ti", "Ti", "Ti", "Ti", "Ti", "Ti", "Ti", "Ti", "Ti", "Ti", "Ti", "Ti", "Ti", "Ti", "Ti", "Ti", "Ti", "Ti", "Ti", "Ti", "Ti", "Ti", "Ti", "Ti", "Ti", "Ti", "Ti", "Ti", "Ti", "Ti", "Ti", "Ti", "Ti", "Ti", "Ti", "Ti", "Ti", "Ti", "Ti", "Ti", "Ti", "Ti", "Ti", "Ti", "Ti", "Ti", "Ti", "Ti", "Ti", "Ti", "Ti", "Ti", "Ti", "Ti", "Ti", "Ti", "Ti", "Ti", "Ti", "Ti", "Ti", "Ti", "Ti", "Ti", "Ti", "Ti", "Ti", "Ti", "Ti", "Ti", "Ti", "Ti", "Ti", "Ti", "Ti", "Ti", "W", "Ti", "Ti", "Ti", "Ti", "Ti", "Ti", "Ti", "Ti", "Ti", "Ti", "Ti", "Ti", "Ti", "Ti", "Ti", "Ti", "Ti", "Ti", "Ti", "Ti", "Ti", "Ti", "Ti", "Ti", "Ti"], "cell": [[9.2738, 0.0, 0.0], [0.0, 10.582654, 0.0], [2.086605, -4.938572, 19.524311]], "positions": [[8.26769, 0.002334, 15.129812], [10.504846, 6.105861, 14.904505], [7.597243, 2.873483, 15.835067], [10.335709, -1.549229, 15.547957], [8.002134, 5.692318, 16.46466], [10.241933, 1.202511, 16.42053], [7.944768, -2.03977, 17.195202], [10.086742, 4.079547, 16.9083], [7.908332, 0.775578, 17.984125], [10.28575, -3.669865, 17.664825], [7.830004, 3.653937, 18.568169], [10.21671, -0.87054, 18.405372], [7.950113, -4.082427, 19.300069], [10.214301, 2.049472, 19.093201], [1.175898, 3.672311, 0.470827], [3.444947, 9.800119, 0.24326], [1.16981, 6.590353, 1.161989], [3.556871, 2.050056, 0.996279], [1.109064, 9.398632, 1.886783], [3.48156, 4.945289, 1.574892], [1.300474, 1.637557, 2.674097], [3.443969, 7.756014, 2.363031], [1.150511, 4.515984, 3.140403], [3.402928, 0.030768, 3.110769], [1.055446, 7.26469, 4.02057], [3.795938, 2.846911, 3.710565], [0.905927, -0.414836, 4.639278], [3.136391, 5.71541, 4.421098], [9.215678, 2.62569, 14.119797], [3.206166, -2.675874, 14.466236], [8.811419, 5.315682, 13.456581], [1.926551, 0.80423, 13.738791], [9.514225, -2.416135, 12.820931], [2.114063, 3.757675, 13.091], [9.101028, 0.418757, 12.159889], [2.222285, 6.476815, 12.152133], [9.137673, 3.335726, 11.385351], [2.362134, -1.232005, 11.783255], [9.139261, 6.10191, 10.550086], [2.166607, 1.675699, 11.029104], [9.251575, -1.648545, 10.125054], [2.243615, 4.442117, 10.126748], [9.154215, 1.26396, 9.395445], [2.156112, 7.359675, 9.435854], [9.241151, 4.035458, 8.513885], [2.270216, -0.387312, 9.020682], [9.034639, 6.939237, 7.782359], [2.253462, 2.370388, 8.15288], [9.229518, -0.782366, 7.429824], [2.295744, 5.299656, 7.382323], [9.277005, 1.937472, 6.443419], [1.882066, 8.130195, 6.740366], [9.461974, 4.900614, 5.822163], [2.570358, 0.393889, 6.10682], [8.192441, 8.397473, 5.10691], [2.165316, 3.082189, 5.431404], [3.634275, 0.012715, 15.131054], [5.86488, 6.104027, 14.890735], [2.954649, 2.887507, 15.823839], [5.702765, -1.552929, 15.544728], [3.358276, 5.702828, 16.445531], [5.603188, 1.204654, 16.419042], [3.306233, -2.019285, 17.209219], [5.458349, 4.07861, 16.903197], [3.271194, 0.782653, 17.986416], [5.648236, -3.664834, 17.669439], [3.193966, 3.656947, 18.562244], [5.583382, -0.868187, 18.401549], [3.310799, -4.082836, 19.298482], [5.578248, 2.050714, 19.090042], [5.810616, 3.667266, 0.470452], [8.082842, 9.800888, 0.25196], [5.805904, 6.586249, 1.162998], [8.195147, 2.0538, 0.996574], [5.743998, 9.39773, 1.889453], [8.118014, 4.94618, 1.573871], [5.937737, 1.636643, 2.673593], [8.08012, 7.756699, 2.363492], [5.787686, 4.513822, 3.14128], [8.040256, 0.030051, 3.110807], [5.69171, 7.26354, 4.022157], [8.432162, 2.847323, 3.710446], [5.542196, -0.414124, 4.640046], [7.772383, 5.715414, 4.420394], [4.600503, 2.644499, 14.104644], [7.843715, -2.67907, 14.444208], [4.099487, 5.307205, 13.5376], [6.572436, 0.805477, 13.73326], [4.853009, -2.431817, 12.816617], [6.753305, 3.765085, 13.088582], [4.466117, 0.409847, 12.172464], [6.791358, 6.463993, 12.129134], [4.518001, 3.391191, 11.391268], [6.997516, -1.241697, 11.78041], [4.503549, 6.084267, 10.5496], [6.789955, 1.677957, 11.031577], [4.612084, -1.650072, 10.13067], [6.907172, 4.448158, 10.121853], [4.517269, 1.267148, 9.399623], [6.792233, 7.358829, 9.439537], [4.603478, 4.034137, 8.527545], [6.90502, -0.388645, 9.02598], [4.397446, 6.941279, 7.78182], [6.890115, 2.366958, 8.153323], [4.594709, -0.7807, 7.431887], [6.930442, 5.300769, 7.378603], [4.639795, 1.938978, 6.446359], [6.519868, 8.131357, 6.741623], [4.822726, 4.896631, 5.825695], [7.20702, 0.393578, 6.107019], [3.55534, 8.399043, 5.106198], [6.803122, 3.08131, 5.432168]]}, "relaxed_by_dft_angstrom": {"symbols": ["Ti", "Ti", "Ti", "Ti", "Ti", "Ti", "Ti", "Ti", "Ti", "Ti", "Ti", "Ti", "Ti", "Ti", "Ti", "Ti", "Ti", "Ti", "Ti", "Ti", "Ti", "Ti", "Ti", "Ti", "Ti", "Ti", "Ti", "Ti", "Ti", "Ti", "Ti", "Ti", "Ti", "Ti", "Ti", "Ti", "Ti", "Ti", "Ti", "Ti", "Ti", "Ti", "Ti", "Ti", "Ti", "Ti", "Ti", "Ti", "Ti", "Ti", "Ti", "Ti", "Ti", "Ti", "Ti", "Ti", "Ti", "Ti", "Ti", "Ti", "Ti", "Ti", "Ti", "Ti", "Ti", "Ti", "Ti", "Ti", "Ti", "Ti", "Ti", "Ti", "Ti", "Ti", "Ti", "Ti", "Ti", "Ti", "Ti", "Ti", "Ti", "Ti", "Ti", "Ti", "Ti", "Ti", "W", "Ti", "Ti", "Ti", "Ti", "Ti", "Ti", "Ti", "Ti", "Ti", "Ti", "Ti", "Ti", "Ti", "Ti", "Ti", "Ti", "Ti", "Ti", "Ti", "Ti", "Ti", "Ti", "Ti", "Ti", "Ti"], "cell": [[9.2738, 0.0, 0.0], [0.0, 10.582654, 0.0], [2.086605, -4.938572, 19.524311]], "positions": [[8.254022, -0.007265, 15.14042], [10.467885, 6.120086, 14.921112], [7.595449, 2.867072, 15.834205], [10.34063, -1.541534, 15.52192], [7.978461, 5.688864, 16.467812], [10.2412, 1.198396, 16.416462], [7.942706, -2.037252, 17.193895], [10.084589, 4.076773, 16.897195], [7.904333, 0.779309, 17.993143], [10.272339, -3.683811, 17.661261], [7.831363, 3.660294, 18.567637], [10.210294, -0.866267, 18.395621], [7.93546, -4.077798, 19.303232], [10.20998, 2.052395, 19.08967], [1.170979, 3.673066, 0.464632], [3.442636, 9.799379, 0.252672], [1.165687, 6.597387, 1.164155], [3.549814, 2.053566, 0.992785], [1.10668, 9.40316, 1.889907], [3.477184, 4.945319, 1.562904], [1.2948, 1.643953, 2.668368], [3.441789, 7.756988, 2.366565], [1.147442, 4.520902, 3.137657], [3.401802, 0.035704, 3.112462], [1.05682, 7.271207, 4.029141], [3.788692, 2.851512, 3.71134], [0.909741, -0.407017, 4.640757], [3.138107, 5.71661, 4.414962], [9.201738, 2.599762, 14.101002], [3.201316, -2.681413, 14.457932], [8.803336, 5.295077, 13.455736], [1.934083, 0.806751, 13.738721], [9.497842, -2.430818, 12.796662], [2.101059, 3.764033, 13.138249], [9.107839, 0.406057, 12.164535], [2.174881, 6.423576, 12.157308], [9.162798, 3.345192, 11.383449], [2.371488, -1.238482, 11.789824], [9.151265, 6.103684, 10.534125], [2.178786, 1.672523, 11.042469], [9.256312, -1.639782, 10.114829], [2.254375, 4.459117, 10.120314], [9.15984, 1.269914, 9.397274], [2.183607, 7.367589, 9.458798], [9.255502, 4.038835, 8.495617], [2.276415, -0.382076, 9.025017], [9.048301, 6.948644, 7.791473], [2.264674, 2.369839, 8.159409], [9.231298, -0.769987, 7.424695], [2.301924, 5.312955, 7.374585], [9.283186, 1.947185, 6.440327], [1.895796, 8.137604, 6.756586], [9.46344, 4.913871, 5.820263], [2.574986, 0.39931, 6.108924], [8.195949, 8.399758, 5.109295], [2.164925, 3.087451, 5.435435], [3.624132, 0.004224, 15.136568], [5.900547, 6.054563, 14.854227], [2.964448, 2.877894, 15.836564], [5.695903, -1.579885, 15.522462], [3.349858, 5.681405, 16.413126], [5.599614, 1.193426, 16.416265], [3.289576, -2.02204, 17.199473], [5.461701, 4.079386, 16.900145], [3.266167, 0.780284, 17.99237], [5.627586, -3.667368, 17.657043], [3.192296, 3.668228, 18.562908], [5.576915, -0.875199, 18.387447], [3.302323, -4.084241, 19.297603], [5.571741, 2.049771, 19.091575], [5.804372, 3.66978, 0.469086], [8.073975, 9.80306, 0.260089], [5.803956, 6.595815, 1.164862], [8.19087, 2.056746, 0.986523], [5.738768, 9.401098, 1.895691], [8.11421, 4.945909, 1.564253], [5.931922, 1.64298, 2.665843], [8.078597, 7.761053, 2.365021], [5.781983, 4.521618, 3.139836], [8.038216, 0.035304, 3.111344], [5.692185, 7.269489, 4.03188], [8.424042, 2.851854, 3.708089], [5.545449, -0.405259, 4.643549], [7.774654, 5.717029, 4.411357], [4.608822, 2.648865, 14.099311], [7.867838, -2.698352, 14.460798], [4.053567, 5.318255, 13.574956], [6.57188, 0.789283, 13.740711], [4.844207, -2.453492, 12.809387], [6.749341, 3.756719, 13.071605], [4.479946, 0.404428, 12.183731], [6.808952, 6.438084, 12.133487], [4.522367, 3.407306, 11.387083], [7.002401, -1.258734, 11.782955], [4.517421, 6.075978, 10.585063], [6.799975, 1.672809, 11.040352], [4.619024, -1.635006, 10.127496], [6.921607, 4.446876, 10.113935], [4.523619, 1.27362, 9.405861], [6.800399, 7.361349, 9.449983], [4.613343, 4.048044, 8.517752], [6.909888, -0.383456, 9.027255], [4.410463, 6.943635, 7.792094], [6.896104, 2.369971, 8.153963], [4.596055, -0.772247, 7.433588], [6.940322, 5.311838, 7.37329], [4.645372, 1.948277, 6.445659], [6.532968, 8.136332, 6.756538], [4.82413, 4.904775, 5.828354], [7.210061, 0.39891, 6.107025], [3.561174, 8.4003, 5.11212], [6.803407, 3.086036, 5.432935]]}}, {"cell": "Σ13(31-40) tilt boundary with one W", "site": "in place of one Ti, 0.2 Å from site 8, 12 neighbours at 2.35–3.38 Å and the next at 3.63", "energy_from_the_grain_eV": -0.452, "k_mesh": [4, 3, 2], "energy_eV": -288371.4860748736, "stress_GPa": [[-3.1493, -0.0688, -0.1864], [-0.0688, -0.1475, 0.0866], [-0.1864, 0.0866, -0.9141]], "total_site_moment_bohr_magnetons": 0.0, "start_made_by": "relaxation in the learned potential PET-MAD", "start_angstrom": {"symbols": ["Ti", "Ti", "Ti", "Ti", "Ti", "Ti", "Ti", "Ti", "Ti", "Ti", "Ti", "Ti", "Ti", "Ti", "Ti", "Ti", "Ti", "Ti", "Ti", "Ti", "Ti", "Ti", "Ti", "Ti", "Ti", "Ti", "Ti", "Ti", "Ti", "Ti", "Ti", "Ti", "Ti", "Ti", "Ti", "Ti", "Ti", "Ti", "Ti", "Ti", "Ti", "Ti", "Ti", "Ti", "Ti", "Ti", "Ti", "Ti", "Ti", "Ti", "Ti", "Ti", "Ti", "Ti", "W", "Ti", "Ti", "Ti", "Ti", "Ti", "Ti", "Ti", "Ti", "Ti", "Ti", "Ti", "Ti", "Ti", "Ti", "Ti", "Ti", "Ti", "Ti", "Ti", "Ti", "Ti", "Ti", "Ti", "Ti", "Ti", "Ti", "Ti", "Ti", "Ti", "Ti", "Ti", "Ti", "Ti", "Ti", "Ti", "Ti", "Ti", "Ti", "Ti", "Ti", "Ti", "Ti", "Ti", "Ti", "Ti", "Ti", "Ti", "Ti", "Ti", "Ti", "Ti", "Ti", "Ti", "Ti", "Ti", "Ti", "Ti"], "cell": [[9.2738, 0.0, 0.0], [0.0, 10.582654, 0.0], [2.086605, -4.938572, 19.524311]], "positions": [[8.27177, 0.0068, 15.130865], [10.488253, 6.126478, 14.912609], [7.604094, 2.874422, 15.836599], [10.345129, -1.539098, 15.544158], [7.989237, 5.698178, 16.451237], [10.242904, 1.207043, 16.425809], [7.949974, -2.020038, 17.203234], [10.092226, 4.085086, 16.886714], [7.906481, 0.785181, 17.986611], [10.283425, -3.66455, 17.661819], [7.828064, 3.670633, 18.551001], [10.218066, -0.85825, 18.416654], [7.946753, -4.064316, 19.295038], [10.212309, 2.06039, 19.102667], [1.17195, 3.681231, 0.474853], [3.435037, 9.816443, 0.228382], [1.164941, 6.597597, 1.159877], [3.551498, 2.055066, 1.00445], [1.110535, 9.404826, 1.85072], [3.47977, 4.963177, 1.582031], [1.289435, 1.632729, 2.678119], [3.444707, 7.763753, 2.355285], [1.163278, 4.495274, 3.143305], [3.391491, 0.030379, 3.113879], [1.065304, 7.257078, 3.992601], [3.789308, 2.8433, 3.71528], [0.844701, -0.433214, 4.653936], [3.145494, 5.710039, 4.429981], [9.231829, 2.628797, 14.120767], [3.207118, -2.684404, 14.458082], [8.822789, 5.315451, 13.452893], [1.937647, 0.8148, 13.732024], [9.514456, -2.417386, 12.821], [2.116382, 3.766473, 13.103392], [9.105706, 0.408546, 12.170022], [2.171338, 6.492162, 12.129867], [9.144183, 3.331849, 11.395662], [2.365807, -1.233606, 11.782909], [9.129689, 6.090383, 10.534722], [2.160959, 1.667935, 11.02866], [9.249333, -1.654335, 10.133416], [2.245166, 4.44474, 10.164195], [9.154038, 1.247483, 9.400176], [2.144885, 7.352314, 9.432986], [9.236618, 4.019187, 8.533105], [2.269438, -0.400064, 9.018417], [9.024532, 6.942418, 7.778948], [2.252911, 2.356063, 8.164206], [9.226986, -0.791714, 7.423801], [2.298117, 5.280083, 7.405088], [9.270194, 1.961621, 6.466241], [1.8731, 8.113171, 6.718545], [9.480271, 4.926166, 5.818891], [2.567695, 0.390069, 6.108162], [8.317434, 8.349138, 5.172008], [2.166242, 3.079697, 5.438815], [3.636026, 0.005614, 15.128127], [5.852206, 6.125075, 14.909549], [2.965936, 2.87394, 15.836359], [5.70764, -1.542473, 15.543016], [3.353636, 5.697687, 16.449942], [5.607068, 1.204104, 16.421191], [3.30934, -2.020529, 17.201587], [5.454103, 4.083091, 16.880466], [3.270485, 0.783325, 17.986], [5.645027, -3.661613, 17.660593], [3.190544, 3.668499, 18.552287], [5.581715, -0.865785, 18.408699], [3.304715, -4.069055, 19.298632], [5.575724, 2.060012, 19.091732], [5.809725, 3.687164, 0.477968], [8.073743, 9.804658, 0.250112], [5.810043, 6.602781, 1.164472], [8.187673, 2.071339, 1.002996], [5.710094, 9.424535, 1.839213], [8.11787, 4.968261, 1.603742], [5.929986, 1.641476, 2.683802], [8.064535, 7.81294, 2.397689], [5.788542, 4.513175, 3.150528], [8.024424, 0.015839, 3.071411], [5.686614, 7.269717, 3.992888], [8.426635, 2.842612, 3.72388], [5.549748, -0.426702, 4.618577], [7.753477, 5.741511, 4.452502], [4.592069, 2.626892, 14.118035], [7.844584, -2.683859, 14.459636], [4.185881, 5.314761, 13.451229], [6.573367, 0.812932, 13.729282], [4.878098, -2.420156, 12.81676], [6.754018, 3.762392, 13.103105], [4.469175, 0.405896, 12.165256], [6.810489, 6.488077, 12.131783], [4.50788, 3.329464, 11.395006], [7.001083, -1.234087, 11.780421], [4.493456, 6.088536, 10.537083], [6.799667, 1.66169, 11.024086], [4.610299, -1.662492, 10.115067], [6.88294, 4.437945, 10.161005], [4.512849, 1.243308, 9.402079], [6.785979, 7.354252, 9.439627], [4.599375, 4.016343, 8.534844], [6.899883, -0.405236, 9.008633], [4.381198, 6.93712, 7.790537], [6.881264, 2.342397, 8.15969], [4.596293, -0.768137, 7.421348], [6.923713, 5.260151, 7.423566], [4.641333, 1.934247, 6.438756], [6.509566, 8.103118, 6.701049], [4.838283, 4.907749, 5.830092], [7.258772, 0.364749, 6.058196], [3.573993, 8.394919, 5.109317], [6.80474, 3.077656, 5.439053]]}, "relaxed_by_dft_angstrom": {"symbols": ["Ti", "Ti", "Ti", "Ti", "Ti", "Ti", "Ti", "Ti", "Ti", "Ti", "Ti", "Ti", "Ti", "Ti", "Ti", "Ti", "Ti", "Ti", "Ti", "Ti", "Ti", "Ti", "Ti", "Ti", "Ti", "Ti", "Ti", "Ti", "Ti", "Ti", "Ti", "Ti", "Ti", "Ti", "Ti", "Ti", "Ti", "Ti", "Ti", "Ti", "Ti", "Ti", "Ti", "Ti", "Ti", "Ti", "Ti", "Ti", "Ti", "Ti", "Ti", "Ti", "Ti", "Ti", "W", "Ti", "Ti", "Ti", "Ti", "Ti", "Ti", "Ti", "Ti", "Ti", "Ti", "Ti", "Ti", "Ti", "Ti", "Ti", "Ti", "Ti", "Ti", "Ti", "Ti", "Ti", "Ti", "Ti", "Ti", "Ti", "Ti", "Ti", "Ti", "Ti", "Ti", "Ti", "Ti", "Ti", "Ti", "Ti", "Ti", "Ti", "Ti", "Ti", "Ti", "Ti", "Ti", "Ti", "Ti", "Ti", "Ti", "Ti", "Ti", "Ti", "Ti", "Ti", "Ti", "Ti", "Ti", "Ti", "Ti", "Ti"], "cell": [[9.2738, 0.0, 0.0], [0.0, 10.582654, 0.0], [2.086605, -4.938572, 19.524311]], "positions": [[8.265885, 0.002103, 15.131121], [10.490954, 6.124376, 14.911425], [7.605008, 2.8694, 15.835717], [10.341616, -1.54327, 15.535784], [7.985763, 5.692829, 16.448907], [10.238461, 1.201525, 16.429066], [7.948651, -2.019185, 17.198129], [10.093669, 4.083047, 16.882298], [7.904244, 0.778492, 17.996436], [10.27535, -3.667202, 17.665306], [7.832222, 3.668962, 18.544771], [10.217418, -0.86187, 18.414874], [7.940437, -4.067242, 19.298363], [10.212372, 2.058951, 19.101722], [1.16873, 3.67924, 0.481135], [3.434574, 9.81406, 0.214178], [1.159697, 6.59704, 1.159126], [3.548706, 2.053548, 0.999131], [1.11106, 9.429571, 1.846872], [3.481023, 4.953861, 1.567], [1.28292, 1.645915, 2.693947], [3.422491, 7.76463, 2.349086], [1.153446, 4.526812, 3.146767], [3.385433, 0.039114, 3.1035], [1.054, 7.272262, 4.044988], [3.780838, 2.848603, 3.709533], [0.869825, -0.460214, 4.643078], [3.150382, 5.725707, 4.412818], [9.232358, 2.621634, 14.119447], [3.208648, -2.691824, 14.461888], [8.825986, 5.308831, 13.45249], [1.933827, 0.813306, 13.73505], [9.507976, -2.422593, 12.816541], [2.117231, 3.766275, 13.10132], [9.106387, 0.40816, 12.166581], [2.175638, 6.491773, 12.130113], [9.147179, 3.331252, 11.392876], [2.365473, -1.23753, 11.794394], [9.140331, 6.086271, 10.531498], [2.161156, 1.669723, 11.031691], [9.249009, -1.655056, 10.132121], [2.252864, 4.441712, 10.168666], [9.155455, 1.251931, 9.397089], [2.153987, 7.352452, 9.436556], [9.244502, 4.030431, 8.528998], [2.267963, -0.391227, 9.023224], [9.026755, 6.95886, 7.746356], [2.259852, 2.365049, 8.161842], [9.229399, -0.779799, 7.424498], [2.303545, 5.301455, 7.409247], [9.277591, 1.975694, 6.447691], [1.917783, 8.126747, 6.753951], [9.500191, 4.939801, 5.812255], [2.571514, 0.406648, 6.100466], [8.323983, 8.328467, 5.226002], [2.179236, 3.100611, 5.448459], [3.629867, -0.000117, 15.129175], [5.85671, 6.119137, 14.906882], [2.961928, 2.870081, 15.835923], [5.705272, -1.547817, 15.533006], [3.351106, 5.692444, 16.451335], [5.607409, 1.197035, 16.419347], [3.30542, -2.022465, 17.19792], [5.453973, 4.073643, 16.871173], [3.268709, 0.780085, 17.990672], [5.642317, -3.665763, 17.658019], [3.188491, 3.666431, 18.549202], [5.579008, -0.872302, 18.402103], [3.298204, -4.064238, 19.294808], [5.574847, 2.05972, 19.092782], [5.812267, 3.67492, 0.478858], [8.071747, 9.808937, 0.250388], [5.806496, 6.606805, 1.164241], [8.18854, 2.060617, 1.009699], [5.706376, 9.409712, 1.837267], [8.11424, 4.967769, 1.600868], [5.929356, 1.625517, 2.680457], [8.080791, 7.810169, 2.383806], [5.780788, 4.512561, 3.146153], [8.013981, -0.016344, 3.111942], [5.681962, 7.276155, 3.966763], [8.413215, 2.853968, 3.733109], [5.544096, -0.427618, 4.625811], [7.713309, 5.731968, 4.47521], [4.592751, 2.62128, 14.120048], [7.846315, -2.691154, 14.46277], [4.18762, 5.309134, 13.450997], [6.573715, 0.811037, 13.726727], [4.876649, -2.425322, 12.813575], [6.754584, 3.761679, 13.105036], [4.466673, 0.403521, 12.166768], [6.818714, 6.481793, 12.132111], [4.516633, 3.323582, 11.395039], [7.000323, -1.236298, 11.779101], [4.505541, 6.089245, 10.543856], [6.799422, 1.656156, 11.025069], [4.603091, -1.662358, 10.116809], [6.885755, 4.435887, 10.160563], [4.514115, 1.24364, 9.399351], [6.80804, 7.357668, 9.445696], [4.604582, 4.019849, 8.528475], [6.905011, -0.413596, 9.006073], [4.404495, 6.946841, 7.81318], [6.891068, 2.340578, 8.16204], [4.570053, -0.770251, 7.422053], [6.928999, 5.271122, 7.416114], [4.646943, 1.935758, 6.435042], [6.476314, 8.107501, 6.667372], [4.832207, 4.917146, 5.830595], [7.261436, 0.367357, 6.065801], [3.571135, 8.415466, 5.088019], [6.794917, 3.076105, 5.445634]]}}, {"cell": "Σ13(31-40) tilt boundary with one W", "site": "interstitial, 12 neighbours at 2.48–3.30 Å and the next at 3.62", "energy_from_the_grain_eV": 0.116, "k_mesh": [4, 3, 2], "energy_eV": -290875.18795171636, "stress_GPa": [[-3.6611, 0.006, -0.4381], [0.006, -1.5609, -0.1311], [-0.4381, -0.1311, -2.3632]], "total_site_moment_bohr_magnetons": 0.0, "start_made_by": "relaxation in the learned potential PET-MAD", "start_angstrom": {"symbols": ["Ti", "Ti", "Ti", "Ti", "Ti", "Ti", "Ti", "Ti", "Ti", "Ti", "Ti", "Ti", "Ti", "Ti", "Ti", "Ti", "Ti", "Ti", "Ti", "Ti", "Ti", "Ti", "Ti", "Ti", "Ti", "Ti", "Ti", "Ti", "Ti", "Ti", "Ti", "Ti", "Ti", "Ti", "Ti", "Ti", "Ti", "Ti", "Ti", "Ti", "Ti", "Ti", "Ti", "Ti", "Ti", "Ti", "Ti", "Ti", "Ti", "Ti", "Ti", "Ti", "Ti", "Ti", "Ti", "Ti", "Ti", "Ti", "Ti", "Ti", "Ti", "Ti", "Ti", "Ti", "Ti", "Ti", "Ti", "Ti", "Ti", "Ti", "Ti", "Ti", "Ti", "Ti", "Ti", "Ti", "Ti", "Ti", "Ti", "Ti", "Ti", "Ti", "Ti", "Ti", "Ti", "Ti", "Ti", "Ti", "Ti", "Ti", "Ti", "Ti", "Ti", "Ti", "Ti", "Ti", "Ti", "Ti", "Ti", "Ti", "Ti", "Ti", "Ti", "Ti", "Ti", "Ti", "Ti", "Ti", "Ti", "Ti", "Ti", "Ti", "W"], "cell": [[9.2738, 0.0, 0.0], [0.0, 10.582654, 0.0], [2.086605, -4.938572, 19.524311]], "positions": [[8.209637, 0.012125, 15.079347], [10.372152, 6.511289, 14.931041], [7.755125, 2.931014, 15.687102], [10.328571, -1.375356, 15.536885], [8.063148, 5.674428, 16.42464], [10.139206, 1.390783, 16.37229], [7.962857, -2.082569, 17.138455], [10.289339, 4.114862, 17.439489], [7.94019, 0.77528, 17.946968], [10.29278, -3.630438, 17.726761], [7.866151, 3.599615, 18.565177], [10.216207, -0.855941, 18.373873], [7.98232, -4.119859, 19.252799], [10.291098, 2.018594, 19.15702], [1.17152, 3.617269, 0.452471], [3.52513, 9.802086, 0.311208], [1.197327, 6.517138, 1.220491], [3.566089, 2.033763, 0.975624], [1.144246, 9.372528, 1.970261], [3.494166, 4.903248, 1.539705], [1.288183, 1.597947, 2.666966], [3.45071, 7.71846, 2.336174], [1.14938, 4.458666, 3.119384], [3.406747, 0.022466, 3.143398], [1.042338, 7.220599, 4.047652], [3.79145, 2.82487, 3.692619], [0.899993, -0.43469, 4.651185], [3.12531, 5.689996, 4.373388], [10.301382, 3.88914, 14.952631], [3.157447, -2.60879, 14.435691], [8.834937, 5.365204, 13.287624], [1.832067, 0.876617, 13.739444], [9.47263, -2.397465, 12.783581], [2.111698, 3.670895, 12.697631], [9.012349, 0.247821, 12.026762], [2.067687, 6.49021, 12.130609], [9.06852, 3.401223, 11.12319], [2.309486, -1.234682, 11.756972], [9.07115, 6.115428, 10.439445], [2.050715, 1.640398, 10.97076], [9.188277, -1.705539, 10.045012], [2.209868, 4.436041, 10.038885], [9.093295, 1.218583, 9.271059], [2.116582, 7.347704, 9.390603], [9.183074, 4.042414, 8.413215], [2.218835, -0.40346, 8.990241], [8.995018, 6.918906, 7.716266], [2.205443, 2.367566, 8.120999], [9.195386, -0.821482, 7.382768], [2.262329, 5.291672, 7.310901], [9.250646, 1.915739, 6.39587], [1.87049, 8.115505, 6.727139], [9.438153, 4.873654, 5.77611], [2.540686, 0.375499, 6.116682], [8.149713, 8.371966, 5.082876], [2.153584, 3.049461, 5.404479], [3.620873, 0.031937, 15.172981], [5.801834, 6.107452, 14.910443], [3.188256, 2.706842, 16.285392], [5.66716, -1.572741, 15.546593], [3.322906, 5.623259, 16.466323], [5.640846, 1.215156, 16.386036], [3.30233, -2.119943, 17.195124], [5.59653, 4.110426, 16.878504], [3.288553, 0.648999, 18.005366], [5.661853, -3.726643, 17.654822], [3.354662, 3.685326, 18.774712], [5.60371, -0.915143, 18.36776], [3.317399, -4.129152, 19.314076], [5.598539, 1.995295, 19.067612], [5.82557, 3.647582, 0.419334], [8.101937, 9.775464, 0.421619], [5.819822, 6.560593, 1.149529], [8.19004, 2.046265, 1.016562], [5.760889, 9.359366, 1.940671], [8.122, 4.909516, 1.570842], [5.916689, 1.592348, 2.639921], [8.09162, 7.725019, 2.390934], [5.781223, 4.472029, 3.107695], [8.028597, 0.020072, 3.172441], [5.670944, 7.225577, 4.015397], [8.413574, 2.824641, 3.700987], [5.526821, -0.426598, 4.657048], [7.757153, 5.685882, 4.386079], [4.463738, 2.667179, 14.138913], [7.761482, -2.67843, 14.389795], [4.035304, 5.32949, 13.501536], [6.418509, 0.73758, 13.686089], [4.799306, -2.430964, 12.802835], [6.677681, 3.780859, 13.087924], [4.362298, 0.436518, 12.137521], [6.72927, 6.463649, 12.078281], [4.48707, 3.296126, 11.33966], [6.886843, -1.300078, 11.702398], [4.405833, 6.07209, 10.584756], [6.766352, 1.66406, 11.041467], [4.54159, -1.65712, 10.098177], [6.794347, 4.488121, 10.082831], [4.470502, 1.242979, 9.376385], [6.701398, 7.328052, 9.385218], [4.55565, 4.037138, 8.474735], [6.85477, -0.404764, 9.006707], [4.363842, 6.897526, 7.751504], [6.834033, 2.369485, 8.161279], [4.549333, -0.817952, 7.417693], [6.896037, 5.292789, 7.303586], [4.61339, 1.916297, 6.43519], [6.484455, 8.116192, 6.726775], [4.793817, 4.867764, 5.785078], [7.170413, 0.384918, 6.134955], [3.526069, 8.37811, 5.072712], [6.778456, 3.053012, 5.41723], [8.841577, 2.294486, 13.481578]]}, "relaxed_by_dft_angstrom": {"symbols": ["Ti", "Ti", "Ti", "Ti", "Ti", "Ti", "Ti", "Ti", "Ti", "Ti", "Ti", "Ti", "Ti", "Ti", "Ti", "Ti", "Ti", "Ti", "Ti", "Ti", "Ti", "Ti", "Ti", "Ti", "Ti", "Ti", "Ti", "Ti", "Ti", "Ti", "Ti", "Ti", "Ti", "Ti", "Ti", "Ti", "Ti", "Ti", "Ti", "Ti", "Ti", "Ti", "Ti", "Ti", "Ti", "Ti", "Ti", "Ti", "Ti", "Ti", "Ti", "Ti", "Ti", "Ti", "Ti", "Ti", "Ti", "Ti", "Ti", "Ti", "Ti", "Ti", "Ti", "Ti", "Ti", "Ti", "Ti", "Ti", "Ti", "Ti", "Ti", "Ti", "Ti", "Ti", "Ti", "Ti", "Ti", "Ti", "Ti", "Ti", "Ti", "Ti", "Ti", "Ti", "Ti", "Ti", "Ti", "Ti", "Ti", "Ti", "Ti", "Ti", "Ti", "Ti", "Ti", "Ti", "Ti", "Ti", "Ti", "Ti", "Ti", "Ti", "Ti", "Ti", "Ti", "Ti", "Ti", "Ti", "Ti", "Ti", "Ti", "Ti", "W"], "cell": [[9.2738, 0.0, 0.0], [0.0, 10.582654, 0.0], [2.086605, -4.938572, 19.524311]], "positions": [[8.203071, 0.021896, 15.120434], [10.395763, 6.512795, 14.919322], [7.760694, 2.966304, 15.750039], [10.333221, -1.365938, 15.519863], [8.087381, 5.682275, 16.388593], [10.205549, 1.346522, 16.378444], [7.98159, -2.059101, 17.143536], [10.22135, 4.092063, 17.317693], [7.955166, 0.806577, 17.966277], [10.298905, -3.633009, 17.750217], [7.846989, 3.643141, 18.614263], [10.225352, -0.833863, 18.394451], [7.971031, -4.10483, 19.288077], [10.281456, 2.052267, 19.164109], [1.185485, 3.640497, 0.459215], [3.501783, 9.818054, 0.325212], [1.208466, 6.541135, 1.221754], [3.579966, 2.057329, 0.980095], [1.132676, 9.3862, 1.96787], [3.506498, 4.909809, 1.537204], [1.301478, 1.614433, 2.666635], [3.45069, 7.731327, 2.34976], [1.161228, 4.478613, 3.120407], [3.407571, 0.034152, 3.142944], [1.046501, 7.235081, 4.07369], [3.797044, 2.82895, 3.693687], [0.90097, -0.431107, 4.647806], [3.133846, 5.687318, 4.365476], [10.290809, 3.834428, 14.921178], [3.150379, -2.565451, 14.433586], [8.757805, 5.40441, 13.365842], [1.830451, 0.865349, 13.728192], [9.45526, -2.424354, 12.778347], [2.141165, 3.679294, 12.678979], [9.014111, 0.237564, 12.037313], [2.069014, 6.438998, 12.151148], [9.054321, 3.381346, 11.195899], [2.292548, -1.273821, 11.75247], [9.084159, 6.080159, 10.460026], [2.049661, 1.624826, 10.95588], [9.163264, -1.71914, 10.021376], [2.22096, 4.396218, 10.022954], [9.078365, 1.220325, 9.270954], [2.11971, 7.325608, 9.414498], [9.191537, 4.029567, 8.405381], [2.200914, -0.419772, 8.994302], [8.995919, 6.915163, 7.732624], [2.206931, 2.335925, 8.095338], [9.184089, -0.804153, 7.372946], [2.262104, 5.299114, 7.300036], [9.247316, 1.925527, 6.372285], [1.885791, 8.114661, 6.758449], [9.436739, 4.879417, 5.775343], [2.538787, 0.364013, 6.098891], [8.147328, 8.36412, 5.094686], [2.158621, 3.047994, 5.403276], [3.634671, 0.071539, 15.169159], [5.83999, 6.091538, 14.890561], [3.168275, 2.747992, 16.157642], [5.665705, -1.591139, 15.562485], [3.33542, 5.635842, 16.482605], [5.65634, 1.230735, 16.375478], [3.297029, -2.092814, 17.202555], [5.568108, 4.114183, 16.898006], [3.296905, 0.706303, 18.004197], [5.679168, -3.706834, 17.649387], [3.329808, 3.684679, 18.732169], [5.621738, -0.900071, 18.359363], [3.335778, -4.109636, 19.327384], [5.600833, 2.010763, 19.066773], [5.842834, 3.650027, 0.434856], [8.094392, 9.807281, 0.410595], [5.826808, 6.566215, 1.169693], [8.212737, 2.058572, 1.023837], [5.749697, 9.362697, 1.959188], [8.130001, 4.930212, 1.572936], [5.924791, 1.600779, 2.638226], [8.095552, 7.737478, 2.405938], [5.790685, 4.477518, 3.11423], [8.030403, 0.03656, 3.182112], [5.675997, 7.219556, 4.032159], [8.414077, 2.835702, 3.690956], [5.52277, -0.423245, 4.655335], [7.763035, 5.684001, 4.389048], [4.546613, 2.668387, 14.118493], [7.737576, -2.650989, 14.380635], [3.923647, 5.319143, 13.607409], [6.440115, 0.715668, 13.65576], [4.807355, -2.450887, 12.795563], [6.672744, 3.810885, 13.074708], [4.348426, 0.3902, 12.128903], [6.747337, 6.449486, 12.060651], [4.506116, 3.276938, 11.319904], [6.881186, -1.304031, 11.667279], [4.393106, 6.028004, 10.603017], [6.750908, 1.632442, 11.027868], [4.516557, -1.688486, 10.090855], [6.812576, 4.483139, 10.048674], [4.457588, 1.228943, 9.362877], [6.696916, 7.31241, 9.400052], [4.559085, 4.01905, 8.449271], [6.830867, -0.419845, 8.975895], [4.364847, 6.879498, 7.783082], [6.83649, 2.361016, 8.14455], [4.523639, -0.823192, 7.401584], [6.899482, 5.289866, 7.292284], [4.616882, 1.901208, 6.421956], [6.488953, 8.109277, 6.745479], [4.785501, 4.86691, 5.788161], [7.16525, 0.375912, 6.122096], [3.533539, 8.363932, 5.076035], [6.772601, 3.043135, 5.407974], [8.829281, 2.221655, 13.510268]]}}, {"cell": "clean (10-11) twin boundary", "k_mesh": [4, 6, 1], "energy_eV": -210366.14538684112, "stress_GPa": [[1.9174, 0.0083, -0.1148], [0.0083, -0.379, 0.297], [-0.1148, 0.297, -0.4918]], "total_site_moment_bohr_magnetons": 0.0, "start_made_by": "relaxation in the learned potential PET-MAD", "start_angstrom": {"symbols": ["Ti", "Ti", "Ti", "Ti", "Ti", "Ti", "Ti", "Ti", "Ti", "Ti", "Ti", "Ti", "Ti", "Ti", "Ti", "Ti", "Ti", "Ti", "Ti", "Ti", "Ti", "Ti", "Ti", "Ti", "Ti", "Ti", "Ti", "Ti", "Ti", "Ti", "Ti", "Ti", "Ti", "Ti", "Ti", "Ti", "Ti", "Ti", "Ti", "Ti", "Ti", "Ti", "Ti", "Ti", "Ti", "Ti", "Ti", "Ti", "Ti", "Ti", "Ti", "Ti", "Ti", "Ti", "Ti", "Ti", "Ti", "Ti", "Ti", "Ti", "Ti", "Ti", "Ti", "Ti", "Ti", "Ti", "Ti", "Ti", "Ti", "Ti", "Ti", "Ti", "Ti", "Ti", "Ti", "Ti", "Ti", "Ti", "Ti", "Ti", "Ti", "Ti", "Ti", "Ti"], "cell": [[8.8053, -0.0, 0.0], [-1.46755, 5.287906, 0.0], [-0.073378, 0.969449, 31.313173]], "positions": [[3.486124, 5.436102, 23.640529], [3.490704, 1.723911, 25.576501], [2.013436, 4.234139, 25.853377], [0.542851, 2.951038, 27.968863], [3.483304, 5.728514, 27.950425], [2.016021, 4.259084, 30.094539], [0.551189, 1.717879, 30.318815], [3.560421, 4.540173, 1.024664], [2.095589, 1.998968, 1.24894], [0.628306, 0.529538, 3.393053], [3.568759, 3.307015, 3.374616], [2.098174, 2.023913, 5.490102], [3.556006, 4.534141, 5.766978], [0.625486, 0.82195, 7.702949], [2.029194, 2.969499, 23.308551], [0.556047, 1.35005, 21.420337], [3.504996, 4.187497, 21.060325], [2.030999, 2.549173, 19.199311], [2.048123, 5.394744, 18.825165], [3.50841, 3.748591, 16.974285], [2.059592, 1.309107, 16.595718], [2.052018, 4.948945, 14.74776], [0.6032, 2.509461, 14.369194], [2.063487, 0.863308, 12.518314], [2.080611, 3.708879, 12.144168], [0.606614, 2.070555, 10.283154], [3.555563, 4.908002, 9.923141], [2.082416, 3.288553, 8.034928], [6.421224, 5.436102, 23.640529], [6.425804, 1.723911, 25.576501], [4.948536, 4.234139, 25.853377], [3.477951, 2.951038, 27.968863], [6.418404, 5.728514, 27.950425], [4.951121, 4.259084, 30.094539], [3.486289, 1.717879, 30.318815], [6.495521, 4.540173, 1.024664], [5.030689, 1.998968, 1.24894], [3.563406, 0.529538, 3.393053], [6.503859, 3.307015, 3.374616], [5.033274, 2.023913, 5.490102], [6.491106, 4.534141, 5.766978], [3.560586, 0.82195, 7.702949], [4.964294, 2.969499, 23.308551], [3.491147, 1.35005, 21.420337], [6.440096, 4.187497, 21.060325], [4.966099, 2.549173, 19.199311], [4.983223, 5.394744, 18.825165], [6.44351, 3.748591, 16.974285], [4.994692, 1.309107, 16.595718], [4.987118, 4.948945, 14.74776], [3.5383, 2.509461, 14.369194], [4.998587, 0.863308, 12.518314], [5.015711, 3.708879, 12.144168], [3.541714, 2.070555, 10.283154], [6.490663, 4.908002, 9.923141], [5.017516, 3.288553, 8.034928], [0.551024, 5.436102, 23.640529], [0.555604, 1.723911, 25.576501], [-0.921664, 4.234139, 25.853377], [6.413051, 2.951038, 27.968863], [0.548204, 5.728514, 27.950425], [-0.919079, 4.259084, 30.094539], [6.421389, 1.717879, 30.318815], [0.625321, 4.540173, 1.024664], [7.965789, 1.998968, 1.24894], [6.498506, 0.529538, 3.393053], [0.633659, 3.307015, 3.374616], [7.968374, 2.023913, 5.490102], [0.620906, 4.534141, 5.766978], [6.495686, 0.82195, 7.702949], [7.899394, 2.969499, 23.308551], [6.426247, 1.35005, 21.420337], [0.569896, 4.187497, 21.060325], [7.901199, 2.549173, 19.199311], [-0.886977, 5.394744, 18.825165], [0.57331, 3.748591, 16.974285], [7.929792, 1.309107, 16.595718], [-0.883082, 4.948945, 14.74776], [6.4734, 2.509461, 14.369194], [7.933687, 0.863308, 12.518314], [-0.854489, 3.708879, 12.144168], [6.476814, 2.070555, 10.283154], [0.620463, 4.908002, 9.923141], [-0.852684, 3.288553, 8.034928]]}, "relaxed_by_dft_angstrom": {"symbols": ["Ti", "Ti", "Ti", "Ti", "Ti", "Ti", "Ti", "Ti", "Ti", "Ti", "Ti", "Ti", "Ti", "Ti", "Ti", "Ti", "Ti", "Ti", "Ti", "Ti", "Ti", "Ti", "Ti", "Ti", "Ti", "Ti", "Ti", "Ti", "Ti", "Ti", "Ti", "Ti", "Ti", "Ti", "Ti", "Ti", "Ti", "Ti", "Ti", "Ti", "Ti", "Ti", "Ti", "Ti", "Ti", "Ti", "Ti", "Ti", "Ti", "Ti", "Ti", "Ti", "Ti", "Ti", "Ti", "Ti", "Ti", "Ti", "Ti", "Ti", "Ti", "Ti", "Ti", "Ti", "Ti", "Ti", "Ti", "Ti", "Ti", "Ti", "Ti", "Ti", "Ti", "Ti", "Ti", "Ti", "Ti", "Ti", "Ti", "Ti", "Ti", "Ti", "Ti", "Ti"], "cell": [[8.8053, 0.0, 0.0], [-1.46755, 5.287906, 0.0], [-0.073378, 0.969449, 31.313173]], "positions": [[3.495286, 5.414456, 23.63594], [3.494652, 1.707471, 25.536297], [2.023453, 4.215751, 25.852533], [0.554068, 2.956346, 27.962268], [3.489871, 5.748814, 27.931642], [2.02027, 4.261156, 30.074581], [0.552258, 1.728696, 30.354635], [3.559352, 4.529356, 0.988843], [2.09134, 1.996896, 1.268897], [0.621739, 0.509238, 3.411836], [3.557542, 3.301706, 3.381211], [2.088157, 2.042301, 5.490946], [3.552058, 4.550581, 5.807181], [0.616324, 0.843596, 7.707539], [2.031868, 2.946477, 23.2965], [0.565775, 1.336462, 21.414758], [3.506016, 4.17412, 21.056302], [2.039961, 2.541914, 19.194436], [2.046486, 5.387071, 18.822816], [3.515363, 3.746804, 16.9704], [2.055124, 1.305577, 16.597514], [2.056486, 4.952475, 14.745965], [0.596247, 2.511248, 14.373079], [2.065124, 0.870981, 12.520663], [2.071649, 3.716138, 12.149042], [0.605594, 2.083932, 10.287177], [3.545835, 4.92159, 9.92872], [2.079742, 3.311575, 8.046978], [6.430386, 5.414456, 23.63594], [6.429752, 1.707471, 25.536297], [4.958553, 4.215751, 25.852533], [3.489168, 2.956346, 27.962268], [6.424971, 5.748814, 27.931642], [4.95537, 4.261156, 30.074581], [3.487358, 1.728696, 30.354635], [6.494452, 4.529356, 0.988843], [5.02644, 1.996896, 1.268897], [3.556839, 0.509238, 3.411836], [6.492642, 3.301706, 3.381211], [5.023257, 2.042301, 5.490946], [6.487158, 4.550581, 5.807181], [3.551424, 0.843596, 7.707539], [4.966968, 2.946477, 23.2965], [3.500875, 1.336462, 21.414758], [6.441116, 4.17412, 21.056302], [4.975061, 2.541914, 19.194436], [4.981586, 5.387071, 18.822816], [6.450463, 3.746804, 16.9704], [4.990224, 1.305577, 16.597514], [4.991586, 4.952475, 14.745965], [3.531347, 2.511248, 14.373079], [5.000224, 0.870981, 12.520663], [5.006749, 3.716138, 12.149042], [3.540694, 2.083932, 10.287177], [6.480935, 4.92159, 9.92872], [5.014842, 3.311575, 8.046978], [0.560186, 5.414456, 23.63594], [0.559552, 1.707471, 25.536297], [-0.911647, 4.215751, 25.852533], [6.424268, 2.956346, 27.962268], [0.554771, 5.748814, 27.931642], [-0.91483, 4.261156, 30.074581], [6.422458, 1.728696, 30.354635], [0.624252, 4.529356, 0.988843], [7.96154, 1.996896, 1.268897], [6.491939, 0.509238, 3.411836], [0.622442, 3.301706, 3.381211], [7.958357, 2.042301, 5.490946], [0.616958, 4.550581, 5.807181], [6.486524, 0.843596, 7.707539], [7.902068, 2.946477, 23.2965], [6.435975, 1.336462, 21.414758], [0.570916, 4.17412, 21.056302], [7.910161, 2.541914, 19.194436], [-0.888614, 5.387071, 18.822816], [0.580263, 3.746804, 16.9704], [7.925324, 1.305577, 16.597514], [-0.878614, 4.952475, 14.745965], [6.466447, 2.511248, 14.373079], [7.935324, 0.870981, 12.520663], [-0.863451, 3.716138, 12.149042], [6.475794, 2.083932, 10.287177], [0.610735, 4.92159, 9.92872], [-0.855358, 3.311575, 8.046978]]}}, {"cell": "(10-11) twin boundary with one W", "site": "in place of one Ti, 0.5 Å from site 2, with like sites only 2.94 Å apart, 7 neighbours at 2.64–2.71 Å and the next at 3.02", "energy_from_the_grain_eV": -0.321, "k_mesh": [4, 6, 1], "energy_eV": -218258.58671586073, "stress_GPa": [[1.7523, -0.1843, -0.1151], [-0.1843, -0.1458, 0.3361], [-0.1151, 0.3361, -0.2789]], "total_site_moment_bohr_magnetons": 0.0, "start_made_by": "relaxation in the learned potential PET-MAD", "start_angstrom": {"symbols": ["Ti", "Ti", "Ti", "Ti", "Ti", "Ti", "Ti", "Ti", "Ti", "Ti", "Ti", "Ti", "Ti", "Ti", "Ti", "Ti", "Ti", "Ti", "Ti", "Ti", "Ti", "Ti", "Ti", "Ti", "Ti", "Ti", "Ti", "Ti", "Ti", "Ti", "Ti", "Ti", "Ti", "Ti", "Ti", "Ti", "Ti", "Ti", "Ti", "Ti", "Ti", "Ti", "Ti", "Ti", "Ti", "Ti", "Ti", "Ti", "Ti", "Ti", "Ti", "Ti", "Ti", "Ti", "Ti", "Ti", "Ti", "Ti", "Ti", "Ti", "Ti", "Ti", "Ti", "Ti", "Ti", "Ti", "W", "Ti", "Ti", "Ti", "Ti", "Ti", "Ti", "Ti", "Ti", "Ti", "Ti", "Ti", "Ti", "Ti", "Ti", "Ti", "Ti", "Ti"], "cell": [[8.8053, 0.0, 0.0], [-1.46755, 5.287906, 0.0], [-0.073378, 0.969449, 31.313173]], "positions": [[3.48456, 5.422856, 23.644361], [3.487715, 1.713819, 25.553287], [2.017959, 4.2219, 25.86709], [0.539768, 2.958781, 27.969343], [3.48716, 5.756258, 27.959236], [1.999583, 4.258502, 30.068661], [0.558536, 1.727322, 30.370646], [3.528192, 4.517097, 0.993771], [2.129346, 2.002154, 1.268867], [0.6449, 0.605565, 3.408227], [3.765046, 3.303273, 3.390422], [2.124586, 2.04632, 5.509796], [3.506723, 4.532542, 5.812902], [0.617148, 0.83243, 7.712491], [2.021815, 2.953083, 23.307882], [0.554839, 1.34463, 21.421608], [3.492444, 4.181169, 21.063503], [2.026329, 2.549511, 19.197473], [2.030782, 5.393736, 18.827487], [3.499787, 3.753815, 16.972069], [2.037402, 1.311612, 16.597707], [2.040981, 4.958205, 14.744488], [0.575679, 2.517804, 14.370221], [2.048666, 0.87573, 12.525514], [2.054126, 3.720006, 12.14386], [0.581613, 2.082305, 10.29242], [3.526637, 4.92743, 9.910074], [2.039239, 3.307093, 8.061438], [6.419115, 5.423051, 23.641406], [6.421603, 1.712081, 25.550438], [4.950172, 4.223761, 25.862949], [3.482133, 2.961575, 27.981713], [6.41485, 5.750971, 27.964011], [4.936508, 4.249536, 30.106971], [3.464462, 1.734406, 30.392532], [6.461026, 4.508401, 0.965764], [5.095467, 2.012927, 1.362835], [3.552956, 0.491981, 3.424073], [6.94198, 3.294652, 3.394984], [5.099095, 2.054058, 5.41682], [6.444966, 4.519454, 5.853857], [3.522485, 0.845262, 7.683363], [4.955366, 2.953335, 23.30642], [3.488562, 1.344298, 21.421222], [6.427542, 4.182022, 21.06211], [4.961682, 2.550015, 19.197956], [4.965877, 5.394378, 18.826671], [6.434553, 3.753505, 16.971037], [4.972295, 1.311684, 16.60007], [4.973315, 4.958571, 14.74394], [3.513474, 2.516602, 14.373507], [4.977922, 0.875569, 12.512665], [4.98453, 3.722691, 12.144673], [3.52334, 2.087098, 10.276692], [6.453679, 4.921387, 9.911918], [4.975412, 3.301875, 8.025088], [0.550899, 5.421595, 23.648153], [0.54539, 1.714868, 25.543377], [-0.925531, 4.225711, 25.86318], [6.411186, 2.961108, 27.969346], [0.548343, 5.755785, 27.941531], [-0.904996, 4.25846, 30.079919], [6.417965, 1.739295, 30.37585], [0.561338, 4.491894, 1.082473], [7.971064, 1.965666, 1.261975], [6.573164, 0.41977, 3.429593], [1.087153, 3.269689, 3.40183], [7.979669, 2.004707, 5.510285], [0.535551, 4.515232, 5.731038], [6.469408, 0.853388, 7.693864], [7.889097, 2.954124, 23.30551], [6.42363, 1.345305, 21.419584], [0.557682, 4.181587, 21.064297], [7.897168, 2.549719, 19.198064], [-0.904245, 5.394083, 18.826861], [0.565105, 3.753579, 16.971207], [7.907453, 1.31217, 16.598612], [-0.897913, 4.957881, 14.745602], [6.446266, 2.516367, 14.37057], [7.915352, 0.874065, 12.516114], [-0.885876, 3.721485, 12.144695], [6.452193, 2.084104, 10.286257], [0.591658, 4.927608, 9.933919], [-0.8596, 3.304532, 8.053732]]}, "relaxed_by_dft_angstrom": {"symbols": ["Ti", "Ti", "Ti", "Ti", "Ti", "Ti", "Ti", "Ti", "Ti", "Ti", "Ti", "Ti", "Ti", "Ti", "Ti", "Ti", "Ti", "Ti", "Ti", "Ti", "Ti", "Ti", "Ti", "Ti", "Ti", "Ti", "Ti", "Ti", "Ti", "Ti", "Ti", "Ti", "Ti", "Ti", "Ti", "Ti", "Ti", "Ti", "Ti", "Ti", "Ti", "Ti", "Ti", "Ti", "Ti", "Ti", "Ti", "Ti", "Ti", "Ti", "Ti", "Ti", "Ti", "Ti", "Ti", "Ti", "Ti", "Ti", "Ti", "Ti", "Ti", "Ti", "Ti", "Ti", "Ti", "Ti", "W", "Ti", "Ti", "Ti", "Ti", "Ti", "Ti", "Ti", "Ti", "Ti", "Ti", "Ti", "Ti", "Ti", "Ti", "Ti", "Ti", "Ti"], "cell": [[8.8053, 0.0, 0.0], [-1.46755, 5.287906, 0.0], [-0.073378, 0.969449, 31.313173]], "positions": [[3.482087, 5.413455, 23.646771], [3.485486, 1.708152, 25.552243], [2.010489, 4.213585, 25.8702], [0.532089, 2.946137, 27.978521], [3.475886, 5.741977, 27.958529], [1.974719, 4.249363, 30.086517], [0.559956, 1.721538, 30.371087], [3.525667, 4.526098, 0.995997], [2.173034, 2.010579, 1.282642], [0.640742, 0.675798, 3.4007], [3.79642, 3.338676, 3.383606], [2.171494, 2.052812, 5.485295], [3.512409, 4.555341, 5.801659], [0.617474, 0.846221, 7.701905], [2.02383, 2.942809, 23.309192], [0.555548, 1.335383, 21.423878], [3.495311, 4.172234, 21.065657], [2.027981, 2.542309, 19.200333], [2.032655, 5.38716, 18.830797], [3.49924, 3.748452, 16.97445], [2.036732, 1.306369, 16.600686], [2.038914, 4.955851, 14.744759], [0.572919, 2.51424, 14.375622], [2.042974, 0.875895, 12.525055], [2.047138, 3.713688, 12.146571], [0.571917, 2.083857, 10.282565], [3.526025, 4.922772, 9.915357], [2.02868, 3.305803, 8.043534], [6.419862, 5.414557, 23.645128], [6.418888, 1.707057, 25.546041], [4.945243, 4.215004, 25.863728], [3.466498, 2.949923, 27.981505], [6.398913, 5.74765, 27.966607], [4.915824, 4.238658, 30.110137], [3.473939, 1.717979, 30.382473], [6.439381, 4.513424, 0.972501], [5.124709, 2.009431, 1.324326], [3.577513, 0.505737, 3.404944], [6.936273, 3.311779, 3.38665], [5.118836, 2.063878, 5.442933], [6.437025, 4.538686, 5.835552], [3.531099, 0.832697, 7.694704], [4.956751, 2.945124, 23.307553], [3.490809, 1.33505, 21.423093], [6.430908, 4.172665, 21.064868], [4.964231, 2.5426, 19.200824], [4.967712, 5.386489, 18.829642], [6.435558, 3.74862, 16.971633], [4.971461, 1.306861, 16.603358], [4.97253, 4.956202, 14.748399], [3.511048, 2.513691, 14.376584], [4.969591, 0.873706, 12.513716], [4.978896, 3.719742, 12.152473], [3.512099, 2.088978, 10.275251], [6.447672, 4.923237, 9.916739], [4.967803, 3.298836, 8.022081], [0.550016, 5.41152, 23.651167], [0.545216, 1.712017, 25.546958], [-0.931905, 4.220725, 25.87179], [6.394247, 2.955451, 27.966983], [0.539222, 5.742793, 27.951238], [-0.932047, 4.250652, 30.075463], [6.421353, 1.729557, 30.354733], [0.538431, 4.507746, 1.091419], [7.992951, 1.973913, 1.235266], [6.569357, 0.481165, 3.416058], [1.155564, 3.295539, 3.393234], [7.989762, 2.022912, 5.533449], [0.528546, 4.529837, 5.717294], [6.48379, 0.852453, 7.715726], [7.891772, 2.946225, 23.30998], [6.425795, 1.335579, 21.423874], [0.560178, 4.172262, 21.066783], [7.898691, 2.541676, 19.200729], [-0.902443, 5.386205, 18.830488], [0.566448, 3.749115, 16.973919], [7.907742, 1.307662, 16.602557], [-0.901042, 4.954953, 14.74631], [6.443087, 2.51154, 14.370717], [7.913164, 0.875915, 12.51457], [-0.885991, 3.719683, 12.145834], [6.440925, 2.090501, 10.290893], [0.592051, 4.925942, 9.935968], [-0.879269, 3.315515, 8.056999]]}}, {"cell": "(10-11) twin boundary with one W", "site": "in place of one Ti, 0.4 Å from site 3, with like sites only 2.87 Å apart, 14 neighbours at 2.66–3.53 Å and the next at 4.44", "energy_from_the_grain_eV": -0.161, "k_mesh": [4, 6, 1], "energy_eV": -218258.42562384813, "stress_GPa": [[1.5796, -0.2536, -1.1963], [-0.2536, 0.1891, 0.1208], [-1.1963, 0.1208, -0.1874]], "total_site_moment_bohr_magnetons": 0.0, "start_made_by": "relaxation in the learned potential PET-MAD", "start_angstrom": {"symbols": ["Ti", "Ti", "Ti", "Ti", "Ti", "Ti", "Ti", "Ti", "Ti", "Ti", "Ti", "Ti", "Ti", "Ti", "Ti", "Ti", "Ti", "Ti", "Ti", "Ti", "Ti", "Ti", "Ti", "Ti", "Ti", "Ti", "Ti", "Ti", "Ti", "Ti", "Ti", "Ti", "Ti", "Ti", "Ti", "W", "Ti", "Ti", "Ti", "Ti", "Ti", "Ti", "Ti", "Ti", "Ti", "Ti", "Ti", "Ti", "Ti", "Ti", "Ti", "Ti", "Ti", "Ti", "Ti", "Ti", "Ti", "Ti", "Ti", "Ti", "Ti", "Ti", "Ti", "Ti", "Ti", "Ti", "Ti", "Ti", "Ti", "Ti", "Ti", "Ti", "Ti", "Ti", "Ti", "Ti", "Ti", "Ti", "Ti", "Ti", "Ti", "Ti", "Ti", "Ti"], "cell": [[8.8053, 0.0, 0.0], [-1.46755, 5.287906, 0.0], [-0.073378, 0.969449, 31.313173]], "positions": [[3.247097, 5.3698, 23.641502], [3.219699, 1.642633, 25.563381], [1.723615, 4.154784, 25.858875], [0.215943, 2.900502, 27.97849], [3.140353, 5.666695, 27.983821], [1.625823, 4.137361, 30.251924], [0.164683, 1.676615, 30.238345], [3.236195, 4.546012, 0.988023], [2.582954, 1.814448, 1.445464], [0.993813, 0.51635, 3.51708], [4.029274, 3.342359, 3.320149], [2.476839, 2.155183, 5.439753], [3.905568, 4.601793, 5.864245], [0.945289, 0.940562, 7.665955], [1.827033, 2.903774, 23.309524], [0.371644, 1.309531, 21.419141], [3.370609, 4.151815, 21.060125], [1.912635, 2.534386, 19.194016], [1.988808, 5.384184, 18.819822], [3.461187, 3.759154, 16.967109], [2.075375, 1.322688, 16.591101], [2.077556, 4.983815, 14.739459], [0.695431, 2.548992, 14.363288], [2.16394, 0.920915, 12.512354], [2.248617, 3.774903, 12.130277], [0.781085, 2.148491, 10.278992], [3.800845, 5.00166, 9.90316], [2.336485, 3.379331, 8.057684], [6.179938, 5.365999, 23.656792], [6.152846, 1.642655, 25.556488], [4.645827, 4.142484, 25.87305], [3.127658, 2.892169, 28.003006], [6.106471, 5.645305, 27.8937], [4.578545, 4.121432, 30.132238], [3.147112, 1.646033, 30.323311], [6.091247, 4.583664, 0.984791], [5.481898, 1.993097, 1.327508], [3.956876, 0.507028, 3.591525], [6.986017, 3.384966, 3.246456], [5.43877, 2.142098, 5.466027], [6.809093, 4.604606, 5.838387], [3.878381, 0.939814, 7.667105], [4.759715, 2.902216, 23.313662], [3.308517, 1.312886, 21.416131], [6.304892, 4.15083, 21.066428], [4.848305, 2.535627, 19.194572], [4.923949, 5.384407, 18.823243], [6.395598, 3.759199, 16.967173], [5.010567, 1.323151, 16.590214], [5.01352, 4.983587, 14.73998], [3.629357, 2.549409, 14.36087], [5.09889, 0.919714, 12.514557], [5.183454, 3.775959, 12.13162], [3.718989, 2.146346, 10.282405], [6.741284, 4.998997, 9.90908], [5.278012, 3.379431, 8.067158], [0.312283, 5.370423, 23.635099], [0.30492, 1.640558, 25.557184], [-1.19452, 4.141131, 25.857693], [6.102357, 2.864126, 28.007202], [0.221238, 5.656753, 27.995874], [-1.384717, 4.198598, 30.205296], [6.135963, 1.578167, 30.35565], [0.111223, 4.599613, 0.912762], [8.407514, 1.8227, 1.334236], [6.836659, 0.51148, 3.463157], [1.110101, 3.390228, 3.233063], [8.342504, 2.150898, 5.428829], [0.940871, 4.595993, 5.833335], [6.824205, 0.937633, 7.689532], [7.698438, 2.900995, 23.305636], [6.242956, 1.3106, 21.42224], [0.437185, 4.150631, 21.057122], [7.781503, 2.535446, 19.19614], [-0.948021, 5.383828, 18.821213], [0.52567, 3.758765, 16.968542], [7.944623, 1.323023, 16.591722], [-0.856466, 4.983975, 14.742182], [6.565242, 2.549358, 14.361181], [8.036943, 0.920326, 12.516275], [-0.683541, 3.774437, 12.136247], [6.658338, 2.14746, 10.291873], [0.86461, 5.001766, 9.901646], [-0.597755, 3.383143, 8.046294]]}, "relaxed_by_dft_angstrom": {"symbols": ["Ti", "Ti", "Ti", "Ti", "Ti", "Ti", "Ti", "Ti", "Ti", "Ti", "Ti", "Ti", "Ti", "Ti", "Ti", "Ti", "Ti", "Ti", "Ti", "Ti", "Ti", "Ti", "Ti", "Ti", "Ti", "Ti", "Ti", "Ti", "Ti", "Ti", "Ti", "Ti", "Ti", "Ti", "Ti", "W", "Ti", "Ti", "Ti", "Ti", "Ti", "Ti", "Ti", "Ti", "Ti", "Ti", "Ti", "Ti", "Ti", "Ti", "Ti", "Ti", "Ti", "Ti", "Ti", "Ti", "Ti", "Ti", "Ti", "Ti", "Ti", "Ti", "Ti", "Ti", "Ti", "Ti", "Ti", "Ti", "Ti", "Ti", "Ti", "Ti", "Ti", "Ti", "Ti", "Ti", "Ti", "Ti", "Ti", "Ti", "Ti", "Ti", "Ti", "Ti"], "cell": [[8.8053, 0.0, 0.0], [-1.46755, 5.287906, 0.0], [-0.073378, 0.969449, 31.313173]], "positions": [[3.30817, 5.39398, 23.65299], [3.284067, 1.689435, 25.54989], [1.767311, 4.203185, 25.869303], [0.245455, 2.930131, 27.972733], [3.203236, 5.707083, 27.949694], [1.690357, 4.194753, 30.179843], [0.249671, 1.715084, 30.276826], [3.284985, 4.524235, 0.9803], [2.445566, 1.90318, 1.445413], [0.900521, 0.534843, 3.503309], [3.948031, 3.334425, 3.338234], [2.380935, 2.102373, 5.454516], [3.803766, 4.57781, 5.813865], [0.846303, 0.893017, 7.680742], [1.89044, 2.932068, 23.314116], [0.435439, 1.326086, 21.421091], [3.427205, 4.163179, 21.070267], [1.970026, 2.538256, 19.196927], [2.030102, 5.383691, 18.831725], [3.500682, 3.75418, 16.96668], [2.088355, 1.312925, 16.60045], [2.091934, 4.969422, 14.739987], [0.682113, 2.527153, 14.370893], [2.151541, 0.89397, 12.506825], [2.204858, 3.741186, 12.141517], [0.740736, 2.11474, 10.276135], [3.727274, 4.960885, 9.916623], [2.275694, 3.335385, 8.040978], [6.239649, 5.395209, 23.658994], [6.230678, 1.677312, 25.562674], [4.701295, 4.178004, 25.887588], [3.160196, 2.918813, 27.98948], [6.179856, 5.684853, 27.893883], [4.623283, 4.150331, 30.053889], [3.251137, 1.654799, 30.340337], [6.141252, 4.602743, 1.019416], [5.370661, 2.035045, 1.263585], [3.849355, 0.518808, 3.531788], [6.890633, 3.385033, 3.257697], [5.315981, 2.09948, 5.483776], [6.714344, 4.560402, 5.791945], [3.795554, 0.88389, 7.687161], [4.832724, 2.92654, 23.319281], [3.371492, 1.328037, 21.425369], [6.363835, 4.159595, 21.073123], [4.90323, 2.540736, 19.197525], [4.963892, 5.38477, 18.830162], [6.435357, 3.754188, 16.967901], [5.02402, 1.312674, 16.600031], [5.027853, 4.968893, 14.739494], [3.614126, 2.527966, 14.367074], [5.086546, 0.894758, 12.512995], [5.144286, 3.742857, 12.138742], [3.677479, 2.117459, 10.278679], [6.672021, 4.954092, 9.923581], [5.20498, 3.344402, 8.053764], [0.369241, 5.398027, 23.636244], [0.379003, 1.6809, 25.559619], [-1.148645, 4.18323, 25.856784], [6.152323, 2.903292, 28.006535], [0.277233, 5.695931, 28.013602], [-1.357526, 4.22931, 30.218332], [6.235258, 1.589134, 30.340742], [0.24219, 4.578364, 0.946587], [8.321127, 1.860779, 1.350266], [6.729241, 0.545448, 3.400177], [0.995577, 3.366963, 3.330743], [8.249113, 2.093481, 5.454146], [0.849499, 4.572017, 5.81712], [6.733259, 0.892091, 7.690357], [7.764519, 2.923879, 23.306782], [6.304993, 1.322174, 21.422741], [0.495871, 4.163676, 21.061577], [7.837806, 2.541445, 19.197382], [-0.910386, 5.384252, 18.830287], [0.565041, 3.754963, 16.969742], [7.95942, 1.312535, 16.598208], [-0.840604, 4.968371, 14.740676], [6.548542, 2.52782, 14.371253], [8.021572, 0.898096, 12.514856], [-0.729233, 3.742914, 12.140838], [6.617704, 2.111316, 10.280688], [0.801251, 4.958126, 9.904928], [-0.669426, 3.347016, 8.034744]]}}, {"cell": "(10-11) twin boundary with one W", "site": "in place of one Ti, 0.4 Å from site 5, with like sites only 2.82 Å apart, 14 neighbours at 2.67–3.54 Å and the next at 4.26", "energy_from_the_grain_eV": -0.161, "k_mesh": [4, 6, 1], "energy_eV": -218258.4247429211, "stress_GPa": [[1.6087, -0.2845, -1.0998], [-0.2845, 0.1648, 0.1765], [-1.0998, 0.1765, -0.187]], "total_site_moment_bohr_magnetons": 0.0, "start_made_by": "relaxation in the learned potential PET-MAD", "start_angstrom": {"symbols": ["Ti", "Ti", "Ti", "Ti", "Ti", "Ti", "Ti", "Ti", "Ti", "Ti", "Ti", "Ti", "Ti", "Ti", "Ti", "Ti", "Ti", "Ti", "Ti", "Ti", "Ti", "Ti", "Ti", "Ti", "Ti", "Ti", "Ti", "Ti", "Ti", "Ti", "Ti", "Ti", "Ti", "Ti", "Ti", "Ti", "Ti", "Ti", "Ti", "Ti", "Ti", "Ti", "Ti", "Ti", "Ti", "Ti", "Ti", "Ti", "Ti", "Ti", "Ti", "Ti", "Ti", "Ti", "Ti", "Ti", "Ti", "Ti", "Ti", "Ti", "Ti", "W", "Ti", "Ti", "Ti", "Ti", "Ti", "Ti", "Ti", "Ti", "Ti", "Ti", "Ti", "Ti", "Ti", "Ti", "Ti", "Ti", "Ti", "Ti", "Ti", "Ti", "Ti", "Ti"], "cell": [[8.8053, 0.0, 0.0], [-1.46755, 5.287906, 0.0], [-0.073378, 0.969449, 31.313173]], "positions": [[3.230313, 5.35554, 23.674602], [3.258056, 1.677227, 25.546661], [1.731457, 4.124909, 25.925112], [0.084854, 3.020037, 28.070187], [3.168419, 5.749523, 27.895791], [1.542924, 4.399536, 29.991542], [0.907907, 1.591431, 30.332115], [3.868031, 4.557959, 1.038744], [2.406729, 2.075923, 1.20141], [0.904987, 0.566649, 3.421432], [3.835576, 3.351385, 3.380308], [2.348364, 2.075195, 5.489397], [3.771331, 4.587518, 5.804782], [0.823303, 0.870061, 7.704464], [1.814341, 2.915148, 23.304012], [0.363051, 1.289077, 21.437344], [3.361995, 4.136383, 21.073456], [1.893497, 2.509229, 19.216706], [1.963347, 5.359361, 18.839915], [3.43165, 3.725928, 16.985392], [2.038682, 1.288238, 16.610171], [2.039144, 4.943192, 14.75751], [0.641855, 2.50515, 14.382732], [2.112352, 0.873734, 12.529628], [2.177733, 3.721423, 12.154998], [0.718941, 2.098165, 10.289151], [3.70842, 4.935715, 9.932095], [2.248369, 3.337077, 8.043701], [6.164323, 5.35943, 23.646805], [6.168569, 1.680679, 25.503748], [4.650111, 4.157679, 25.94223], [3.101623, 2.9153, 28.095434], [6.232547, 5.687886, 27.938066], [4.659265, 4.336296, 29.985294], [3.845178, 1.709256, 30.509902], [6.788288, 4.542271, 0.983249], [5.378625, 2.069288, 1.2039], [3.84174, 0.569498, 3.360768], [6.780894, 3.349802, 3.369729], [5.272211, 2.077795, 5.480319], [6.706116, 4.591091, 5.7901], [3.758534, 0.871883, 7.714901], [4.753274, 2.907975, 23.321109], [3.293942, 1.29038, 21.450285], [6.283373, 4.140361, 21.05503], [4.825784, 2.508138, 19.209635], [4.895778, 5.360113, 18.833885], [6.368091, 3.724701, 16.989353], [4.970561, 1.28839, 16.606936], [4.975003, 4.942826, 14.759936], [3.576408, 2.505163, 14.381298], [5.049547, 0.872998, 12.529383], [5.114024, 3.721455, 12.157472], [3.654682, 2.097764, 10.293968], [6.640546, 4.938526, 9.932878], [5.188235, 3.337375, 8.038434], [0.294685, 5.367907, 23.688165], [0.243766, 1.697659, 25.528219], [-1.236694, 4.170278, 25.826747], [6.079085, 2.85177, 28.021805], [0.243752, 5.832321, 27.741584], [-1.304428, 4.307669, 30.065609], [6.772537, 1.742809, 30.420064], [0.907184, 4.579463, 1.046561], [8.333498, 2.066027, 1.142148], [6.785831, 0.568482, 3.397325], [0.897941, 3.33774, 3.372899], [8.206134, 2.086682, 5.492006], [0.851258, 4.586605, 5.801466], [6.695035, 0.869548, 7.70934], [7.69235, 2.910874, 23.271889], [6.216276, 1.29376, 21.439362], [0.426506, 4.141829, 21.074071], [7.764991, 2.50688, 19.219346], [-0.969344, 5.359852, 18.832555], [0.499067, 3.724387, 16.987854], [7.906612, 1.288847, 16.610391], [-0.895971, 4.943022, 14.760074], [6.512496, 2.505654, 14.383602], [7.983906, 0.873862, 12.530145], [-0.756489, 3.721156, 12.155531], [6.58614, 2.098812, 10.29043], [0.77111, 4.937196, 9.933026], [-0.685694, 3.337751, 8.048404]]}, "relaxed_by_dft_angstrom": {"symbols": ["Ti", "Ti", "Ti", "Ti", "Ti", "Ti", "Ti", "Ti", "Ti", "Ti", "Ti", "Ti", "Ti", "Ti", "Ti", "Ti", "Ti", "Ti", "Ti", "Ti", "Ti", "Ti", "Ti", "Ti", "Ti", "Ti", "Ti", "Ti", "Ti", "Ti", "Ti", "Ti", "Ti", "Ti", "Ti", "Ti", "Ti", "Ti", "Ti", "Ti", "Ti", "Ti", "Ti", "Ti", "Ti", "Ti", "Ti", "Ti", "Ti", "Ti", "Ti", "Ti", "Ti", "Ti", "Ti", "Ti", "Ti", "Ti", "Ti", "Ti", "Ti", "W", "Ti", "Ti", "Ti", "Ti", "Ti", "Ti", "Ti", "Ti", "Ti", "Ti", "Ti", "Ti", "Ti", "Ti", "Ti", "Ti", "Ti", "Ti", "Ti", "Ti", "Ti", "Ti"], "cell": [[8.8053, 0.0, 0.0], [-1.46755, 5.287906, 0.0], [-0.073378, 0.969449, 31.313173]], "positions": [[3.256002, 5.361267, 23.66612], [3.29799, 1.673946, 25.564451], [1.755039, 4.130589, 25.892361], [0.089603, 3.01531, 28.076348], [3.181395, 5.720513, 27.886528], [1.579346, 4.38774, 30.015944], [0.873685, 1.589503, 30.304978], [3.813368, 4.578994, 1.053717], [2.401291, 2.0868, 1.249515], [0.878797, 0.557966, 3.429619], [3.849241, 3.348835, 3.38481], [2.341502, 2.069545, 5.481218], [3.756102, 4.578417, 5.805152], [0.815927, 0.866139, 7.700819], [1.837402, 2.922292, 23.306175], [0.389157, 1.2948, 21.423162], [3.38491, 4.137685, 21.075008], [1.907605, 2.517355, 19.214146], [1.963712, 5.360758, 18.845701], [3.437894, 3.730438, 16.983228], [2.034654, 1.287543, 16.615094], [2.035609, 4.947426, 14.75114], [0.630427, 2.505691, 14.384525], [2.100752, 0.87825, 12.522868], [2.164165, 3.723003, 12.1561], [0.704895, 2.10305, 10.283986], [3.695139, 4.935935, 9.929531], [2.231191, 3.336006, 8.039833], [6.208343, 5.358599, 23.642742], [6.218872, 1.679005, 25.512988], [4.663472, 4.163431, 25.951053], [3.101632, 2.921562, 28.068827], [6.261266, 5.656945, 27.937115], [4.653757, 4.323844, 29.972707], [3.78586, 1.724038, 30.471013], [6.734188, 4.547282, 0.985472], [5.359557, 2.065781, 1.221316], [3.820493, 0.562048, 3.378996], [6.790056, 3.352612, 3.364501], [5.271927, 2.070025, 5.477829], [6.687157, 4.585267, 5.788872], [3.749749, 0.869232, 7.710661], [4.778414, 2.917714, 23.342271], [3.32355, 1.293778, 21.446078], [6.297806, 4.141837, 21.059107], [4.845091, 2.510534, 19.202458], [4.901652, 5.358829, 18.844273], [6.372798, 3.730386, 16.984299], [4.966337, 1.288293, 16.609051], [4.971307, 4.946413, 14.753334], [3.564244, 2.505635, 14.384832], [5.03826, 0.878449, 12.522733], [5.099296, 3.723001, 12.157762], [3.639257, 2.100948, 10.289529], [6.628556, 4.940441, 9.933435], [5.174562, 3.33492, 8.038542], [0.314483, 5.387045, 23.691672], [0.286174, 1.706641, 25.57605], [-1.219791, 4.176725, 25.816447], [6.116846, 2.818871, 28.007022], [0.273767, 5.791575, 27.759441], [-1.310571, 4.29333, 30.07872], [6.724391, 1.736923, 30.387064], [0.863715, 4.62039, 1.072065], [8.336985, 2.069808, 1.109645], [6.763283, 0.564338, 3.397974], [0.895769, 3.336557, 3.372417], [8.201781, 2.086018, 5.493917], [0.830111, 4.579042, 5.797611], [6.689304, 0.865449, 7.707743], [7.735474, 2.909646, 23.284092], [6.240476, 1.304062, 21.440522], [0.439706, 4.142833, 21.086693], [7.782367, 2.511834, 19.21714], [-0.961668, 5.357519, 18.834943], [0.506415, 3.727403, 16.980852], [7.899002, 1.288734, 16.614687], [-0.89955, 4.947515, 14.754899], [6.501537, 2.506049, 14.385806], [7.973412, 0.877782, 12.524375], [-0.770387, 3.721278, 12.156478], [6.570533, 2.101967, 10.286514], [0.759567, 4.938725, 9.931805], [-0.702952, 3.339169, 8.047551]]}}, {"cell": "clean Σ7(0001) twist boundary", "k_mesh": [5, 5, 1], "energy_eV": -210364.32520815844, "stress_GPa": [[0.4088, 0.0046, 0.0438], [0.0046, 0.4026, -0.0083], [0.0438, -0.0083, -0.0734]], "total_site_moment_bohr_magnetons": 0.0, "start_made_by": "relaxation in the learned potential PET-MAD", "start_angstrom": {"symbols": ["Ti", "Ti", "Ti", "Ti", "Ti", "Ti", "Ti", "Ti", "Ti", "Ti", "Ti", "Ti", "Ti", "Ti", "Ti", "Ti", "Ti", "Ti", "Ti", "Ti", "Ti", "Ti", "Ti", "Ti", "Ti", "Ti", "Ti", "Ti", "Ti", "Ti", "Ti", "Ti", "Ti", "Ti", "Ti", "Ti", "Ti", "Ti", "Ti", "Ti", "Ti", "Ti", "Ti", "Ti", "Ti", "Ti", "Ti", "Ti", "Ti", "Ti", "Ti", "Ti", "Ti", "Ti", "Ti", "Ti", "Ti", "Ti", "Ti", "Ti", "Ti", "Ti", "Ti", "Ti", "Ti", "Ti", "Ti", "Ti", "Ti", "Ti", "Ti", "Ti", "Ti", "Ti", "Ti", "Ti", "Ti", "Ti", "Ti", "Ti", "Ti", "Ti", "Ti", "Ti"], "cell": [[7.33775, 2.541871, 0.0], [1.46755, 7.625613, 0.0], [-0.807153, 4.109358, 27.962689]], "positions": [[0.026623, 4.550749, 22.176398], [5.825414, 6.242931, 24.492771], [1.443164, 7.153359, 22.154396], [-0.039264, 6.23098, 24.472934], [2.839313, 9.519885, 22.172895], [1.373653, 8.772107, 24.494245], [2.772875, 4.527202, 22.146873], [2.87773, 11.276286, 24.491378], [4.385766, 6.988224, 22.151148], [2.867953, 6.221687, 24.470263], [5.801226, 9.612466, 22.259482], [4.328165, 8.735731, 24.47146], [7.204472, 12.22364, 22.175711], [5.783534, 11.327519, 24.471704], [-0.05712, 4.52746, 26.816563], [8.087363, 9.731562, 1.180415], [1.414667, 7.071048, 26.822029], [0.752149, 2.10999, 1.174958], [2.874695, 9.606024, 26.821847], [2.220345, 4.650887, 1.187647], [4.339095, 12.153985, 26.8162], [3.68633, 7.198532, 1.180938], [4.343913, 7.060491, 26.81604], [3.691148, 2.105037, 1.180778], [5.809898, 9.608135, 26.809331], [5.155548, 4.652999, 1.175131], [7.278094, 12.149033, 26.82202], [6.615577, 7.187975, 1.174949], [2.20483, 8.016091, 3.504207], [8.003621, 9.708273, 5.82058], [2.246709, 2.931503, 3.525274], [0.825771, 2.035382, 5.821267], [3.702078, 5.523291, 3.525518], [2.229017, 4.646557, 5.737496], [5.16229, 8.037336, 3.526715], [3.644477, 7.270799, 5.84583], [5.152513, 2.982736, 3.5056], [5.257368, 9.73182, 5.850105], [6.65659, 5.486916, 3.502733], [5.19093, 4.739137, 5.824083], [8.069507, 8.028043, 3.524044], [6.587079, 7.105664, 5.842582], [1.187914, 5.883676, 19.805427], [6.852117, 8.249996, 17.506863], [4.00826, 4.930708, 19.802612], [2.271343, 4.645324, 17.484077], [0.864103, 8.848567, 19.831449], [6.462654, 11.196822, 17.506618], [3.422934, 7.851151, 19.801925], [1.804136, 7.528878, 17.486944], [6.150036, 6.64869, 19.827175], [4.536603, 6.490963, 17.485551], [3.073543, 10.793614, 19.823926], [-0.062819, 2.831692, 17.508059], [5.809677, 9.610839, 19.71884], [4.107738, 9.386911, 17.505388], [1.18703, 5.976793, 15.156475], [6.843214, 8.282229, 12.840503], [3.912207, 4.888755, 15.156302], [2.230226, 4.648986, 12.827987], [8.110665, 11.428146, 15.162122], [6.428339, 11.178031, 12.840684], [3.492051, 7.798444, 15.161759], [1.814521, 7.558761, 12.834696], [6.215722, 6.700261, 15.162282], [4.538192, 6.460579, 12.835219], [1.601905, 3.080992, 15.156294], [-0.080422, 2.830876, 12.834856], [5.800017, 9.610037, 15.168991], [4.118037, 9.370268, 12.840676], [1.178126, 6.009026, 10.490115], [6.842329, 8.375347, 8.191551], [3.922505, 4.872112, 10.49159], [2.220566, 4.648183, 8.278138], [8.093062, 11.42733, 10.488919], [4.9567, 3.465408, 8.173052], [3.493641, 7.768059, 10.511427], [1.880207, 7.610332, 8.169803], [6.226108, 6.730145, 10.510034], [4.607309, 6.407872, 8.195053], [1.567589, 3.0622, 10.49036], [7.16614, 5.410455, 8.165529], [5.7589, 9.613698, 10.512901], [4.021983, 9.328314, 8.194366]]}, "relaxed_by_dft_angstrom": {"symbols": ["Ti", "Ti", "Ti", "Ti", "Ti", "Ti", "Ti", "Ti", "Ti", "Ti", "Ti", "Ti", "Ti", "Ti", "Ti", "Ti", "Ti", "Ti", "Ti", "Ti", "Ti", "Ti", "Ti", "Ti", "Ti", "Ti", "Ti", "Ti", "Ti", "Ti", "Ti", "Ti", "Ti", "Ti", "Ti", "Ti", "Ti", "Ti", "Ti", "Ti", "Ti", "Ti", "Ti", "Ti", "Ti", "Ti", "Ti", "Ti", "Ti", "Ti", "Ti", "Ti", "Ti", "Ti", "Ti", "Ti", "Ti", "Ti", "Ti", "Ti", "Ti", "Ti", "Ti", "Ti", "Ti", "Ti", "Ti", "Ti", "Ti", "Ti", "Ti", "Ti", "Ti", "Ti", "Ti", "Ti", "Ti", "Ti", "Ti", "Ti", "Ti", "Ti", "Ti", "Ti"], "cell": [[7.33775, 2.541871, 0.0], [1.46755, 7.625613, 0.0], [-0.807153, 4.109358, 27.962689]], "positions": [[0.007538, 4.531087, 22.194856], [5.830472, 6.239214, 24.503041], [1.451933, 7.139139, 22.212168], [-0.025719, 6.205534, 24.46635], [2.840224, 9.545436, 22.193443], [1.378052, 8.770845, 24.504069], [2.784829, 4.533236, 22.210653], [2.882158, 11.272352, 24.502992], [4.376082, 6.989799, 22.211891], [2.869798, 6.218972, 24.490351], [5.806058, 9.609981, 22.290383], [4.308313, 8.737464, 24.465899], [7.233891, 12.211301, 22.194242], [5.804477, 11.345759, 24.466899], [-0.050602, 4.526741, 26.825124], [8.080845, 9.732282, 1.171854], [1.408092, 7.073894, 26.839852], [0.749481, 2.105907, 1.159146], [2.868053, 9.599207, 26.83786], [2.221505, 4.652288, 1.194995], [4.342495, 12.149384, 26.834923], [3.684075, 7.195319, 1.170644], [4.346168, 7.063703, 26.826334], [3.687748, 2.109639, 1.162055], [5.808738, 9.606734, 26.801983], [5.16219, 4.659815, 1.159118], [7.280762, 12.153115, 26.837832], [6.622151, 7.185128, 1.157126], [2.199771, 8.019809, 3.493937], [8.022705, 9.727936, 5.802122], [2.225766, 2.913264, 3.530079], [0.796352, 2.047722, 5.802736], [3.72193, 5.521559, 3.531079], [2.224185, 4.649041, 5.706595], [5.160445, 8.040051, 3.506627], [3.654161, 7.269223, 5.785087], [5.148085, 2.986671, 3.493986], [5.245414, 9.725786, 5.786325], [6.652191, 5.488178, 3.492909], [5.190019, 4.713587, 5.803535], [8.055962, 8.053489, 3.530628], [6.578311, 7.119883, 5.78481], [1.196551, 5.907739, 19.784879], [6.871194, 8.244237, 17.512423], [3.976363, 4.930169, 19.78408], [2.26679, 4.645786, 17.474254], [0.855242, 8.858607, 19.767669], [6.449977, 11.221532, 17.511423], [3.433357, 7.825809, 19.783466], [1.798564, 7.526868, 17.47533], [6.159613, 6.646559, 19.766432], [4.530526, 6.489388, 17.475281], [3.060123, 10.783664, 19.766154], [-0.06554, 2.829856, 17.487971], [5.804268, 9.610326, 19.68794], [4.085717, 9.368309, 17.511972], [1.190667, 5.967999, 15.140462], [6.839576, 8.291023, 12.856516], [3.911244, 4.893536, 15.140491], [2.229669, 4.650717, 12.820639], [8.1058, 11.425136, 15.143399], [6.421177, 11.177827, 12.858508], [3.485732, 7.800195, 15.153199], [1.815423, 7.554941, 12.844989], [6.21482, 6.704081, 15.151989], [4.544511, 6.458828, 12.843779], [1.609066, 3.081195, 15.13847], [-0.075557, 2.833887, 12.853579], [5.800575, 9.608305, 15.176339], [4.118999, 9.365486, 12.856487], [1.159049, 6.014785, 10.484555], [6.833692, 8.351283, 8.212099], [3.944527, 4.890713, 10.485006], [2.225975, 4.648697, 8.309038], [8.095783, 11.429166, 10.509007], [4.970121, 3.475358, 8.230824], [3.499718, 7.769634, 10.521697], [1.87063, 7.612464, 8.230546], [6.23168, 6.732154, 10.521648], [4.596886, 6.433213, 8.213512], [1.580266, 3.03749, 10.485555], [7.175001, 5.400415, 8.229309], [5.763454, 9.613237, 10.522724], [4.05388, 9.328853, 8.212898]]}}, {"cell": "Σ7(0001) twist boundary with one W", "site": "in place of one Ti, 0.2 Å from site 2, with like sites only 2.93 Å apart, 12 neighbours at 2.66–3.30 Å and the next at 3.77", "energy_from_the_grain_eV": -0.412, "k_mesh": [5, 5, 1], "energy_eV": -218256.85818552846, "stress_GPa": [[0.6984, -0.1172, 0.175], [-0.1172, 0.5957, -0.0255], [0.175, -0.0255, 0.162]], "total_site_moment_bohr_magnetons": 0.0, "start_made_by": "relaxation in the learned potential PET-MAD", "start_angstrom": {"symbols": ["Ti", "Ti", "Ti", "Ti", "Ti", "Ti", "Ti", "Ti", "Ti", "Ti", "Ti", "Ti", "Ti", "Ti", "Ti", "Ti", "Ti", "Ti", "Ti", "Ti", "Ti", "Ti", "Ti", "Ti", "Ti", "Ti", "Ti", "Ti", "Ti", "Ti", "Ti", "Ti", "Ti", "Ti", "Ti", "Ti", "Ti", "Ti", "Ti", "Ti", "Ti", "Ti", "Ti", "Ti", "Ti", "Ti", "Ti", "Ti", "Ti", "Ti", "Ti", "Ti", "Ti", "Ti", "Ti", "Ti", "Ti", "Ti", "Ti", "Ti", "Ti", "Ti", "Ti", "Ti", "Ti", "Ti", "Ti", "Ti", "Ti", "Ti", "Ti", "Ti", "Ti", "Ti", "Ti", "W", "Ti", "Ti", "Ti", "Ti", "Ti", "Ti", "Ti", "Ti"], "cell": [[7.33775, 2.541871, 0.0], [1.46755, 7.625613, 0.0], [-0.807153, 4.109358, 27.962689]], "positions": [[0.018793, 4.517243, 22.192446], [5.849936, 6.227546, 24.507335], [1.471347, 7.134936, 22.211705], [-0.000852, 6.190265, 24.470232], [2.857848, 9.536712, 22.200723], [1.398364, 8.757913, 24.510384], [2.800907, 4.519905, 22.23082], [2.900982, 11.258325, 24.514311], [4.387452, 6.981682, 22.207533], [2.890653, 6.206873, 24.498342], [5.82566, 9.597827, 22.296108], [4.330747, 8.724452, 24.475396], [7.242214, 12.205411, 22.204972], [5.82597, 11.330397, 24.475681], [-0.015772, 4.50353, 26.831718], [8.122653, 9.705019, 1.17443], [1.440998, 7.051826, 26.844365], [0.79646, 2.078661, 1.16797], [2.903519, 9.576471, 26.846513], [2.275119, 4.627467, 1.206091], [4.376184, 12.126046, 26.844927], [3.732389, 7.159872, 1.187433], [4.378181, 7.040507, 26.8322], [3.730154, 2.078767, 1.173174], [5.842539, 9.581395, 26.808591], [5.205898, 4.627429, 1.179838], [7.314685, 12.13024, 26.845266], [6.668096, 7.153081, 1.161605], [2.261303, 7.972976, 3.498107], [8.080797, 9.657251, 5.773135], [2.277394, 2.887113, 3.530928], [0.881495, 2.023453, 5.793174], [3.797461, 5.482737, 3.562942], [2.314834, 4.610228, 5.738822], [5.20802, 8.013536, 3.518431], [3.731404, 7.250451, 5.81357], [5.202185, 2.941873, 3.501021], [5.315105, 9.696887, 5.834476], [6.691235, 5.43233, 3.489426], [5.29033, 4.623459, 5.917943], [8.129555, 8.004108, 3.529855], [6.663313, 7.072185, 5.732252], [1.175785, 5.931289, 19.781008], [6.842185, 8.281553, 17.513547], [3.961588, 4.960448, 19.794586], [2.237236, 4.677467, 17.482078], [0.846445, 8.88311, 19.770528], [6.422406, 11.257133, 17.519053], [3.420927, 7.847293, 19.787714], [1.7723, 7.559726, 17.476842], [6.151127, 6.678004, 19.759649], [4.502841, 6.523131, 17.477419], [3.045893, 10.806069, 19.781835], [-0.092292, 2.861642, 17.491744], [5.78567, 9.639502, 19.691883], [4.057001, 9.402163, 17.515399], [1.154138, 6.015631, 15.138301], [6.791105, 8.345566, 12.85233], [3.873134, 4.938621, 15.151782], [2.173434, 4.699881, 12.827422], [8.070846, 11.467464, 15.145699], [6.374819, 11.21953, 12.873076], [3.44701, 7.845697, 15.15308], [1.768294, 7.606102, 12.832803], [6.181344, 6.747577, 15.15201], [4.497028, 6.509631, 12.854161], [1.573859, 3.124131, 15.142908], [-0.127485, 2.876238, 12.854082], [5.759853, 9.649008, 15.175765], [4.079238, 9.411278, 12.852049], [1.107196, 6.055154, 10.476949], [6.776364, 8.326506, 8.165425], [3.893938, 4.940908, 10.535235], [2.210163, 4.608341, 8.333536], [8.023131, 11.50754, 10.48821], [4.885918, 3.414625, 8.260537], [3.447722, 7.80717, 10.520765], [1.791036, 7.631961, 8.21497], [6.191801, 6.797911, 10.524672], [4.556115, 6.34685, 8.256525], [1.51902, 3.071905, 10.501089], [7.154458, 5.380376, 8.208015], [5.727712, 9.686478, 10.486161], [4.017019, 9.305594, 8.199918]]}, "relaxed_by_dft_angstrom": {"symbols": ["Ti", "Ti", "Ti", "Ti", "Ti", "Ti", "Ti", "Ti", "Ti", "Ti", "Ti", "Ti", "Ti", "Ti", "Ti", "Ti", "Ti", "Ti", "Ti", "Ti", "Ti", "Ti", "Ti", "Ti", "Ti", "Ti", "Ti", "Ti", "Ti", "Ti", "Ti", "Ti", "Ti", "Ti", "Ti", "Ti", "Ti", "Ti", "Ti", "Ti", "Ti", "Ti", "Ti", "Ti", "Ti", "Ti", "Ti", "Ti", "Ti", "Ti", "Ti", "Ti", "Ti", "Ti", "Ti", "Ti", "Ti", "Ti", "Ti", "Ti", "Ti", "Ti", "Ti", "Ti", "Ti", "Ti", "Ti", "Ti", "Ti", "Ti", "Ti", "Ti", "Ti", "Ti", "Ti", "W", "Ti", "Ti", "Ti", "Ti", "Ti", "Ti", "Ti", "Ti"], "cell": [[7.33775, 2.541871, 0.0], [1.46755, 7.625613, 0.0], [-0.807153, 4.109358, 27.962689]], "positions": [[0.027521, 4.512494, 22.188462], [5.858304, 6.22149, 24.5066], [1.481283, 7.128181, 22.213209], [0.004651, 6.186728, 24.473221], [2.870958, 9.534142, 22.207583], [1.407173, 8.751215, 24.508646], [2.811644, 4.518821, 22.231508], [2.908474, 11.256526, 24.51704], [4.395249, 6.982274, 22.213903], [2.898886, 6.207186, 24.495141], [5.834547, 9.592934, 22.294568], [4.342758, 8.720953, 24.47901], [7.253849, 12.197097, 22.20053], [5.832942, 11.325087, 24.474064], [-0.014875, 4.503336, 26.836157], [8.12366, 9.70991, 1.179644], [1.445134, 7.051382, 26.849364], [0.797829, 2.084108, 1.171763], [2.909067, 9.577953, 26.851588], [2.276067, 4.630485, 1.205262], [4.378694, 12.12907, 26.850071], [3.733232, 7.164452, 1.188502], [4.382524, 7.04106, 26.842169], [3.730202, 2.083519, 1.183522], [5.846452, 9.583436, 26.814406], [5.204051, 4.629169, 1.183456], [7.31764, 12.130991, 26.846838], [6.66385, 7.157474, 1.166711], [2.262018, 7.986806, 3.50432], [8.074968, 9.67637, 5.791185], [2.283538, 2.905747, 3.538551], [0.879249, 2.032969, 5.796125], [3.795079, 5.498282, 3.569846], [2.293569, 4.631496, 5.7385], [5.200616, 8.041417, 3.534482], [3.720691, 7.268341, 5.819637], [5.202462, 2.960964, 3.522989], [5.32063, 9.738744, 5.877863], [6.69346, 5.447228, 3.494373], [5.264062, 4.65572, 5.923125], [8.126991, 8.014131, 3.529491], [6.650338, 7.093835, 5.752272], [1.162679, 5.935204, 19.778828], [6.837409, 8.281541, 17.507269], [3.951134, 4.959652, 19.794231], [2.234932, 4.672322, 17.481346], [0.832525, 8.887522, 19.760224], [6.421731, 11.251254, 17.510375], [3.41384, 7.849086, 19.792501], [1.774072, 7.557245, 17.474859], [6.142024, 6.681236, 19.760296], [4.500934, 6.518792, 17.475151], [3.032392, 10.811053, 19.784142], [-0.088577, 2.860919, 17.491093], [5.776259, 9.643512, 19.692518], [4.057928, 9.400751, 17.511824], [1.160486, 6.003367, 15.137543], [6.807332, 8.315628, 12.848964], [3.876607, 4.927633, 15.153306], [2.185551, 4.684081, 12.815886], [8.078773, 11.454961, 15.148074], [6.391912, 11.208157, 12.851427], [3.45439, 7.834544, 15.147134], [1.777104, 7.588505, 12.827232], [6.18234, 6.732394, 15.147631], [4.510725, 6.493476, 12.838629], [1.577212, 3.11284, 15.136157], [-0.119878, 2.865734, 12.838841], [5.762643, 9.638179, 15.170365], [4.081235, 9.398218, 12.842142], [1.118146, 6.042961, 10.473167], [6.773961, 8.347156, 8.153693], [3.909644, 4.890829, 10.534825], [2.179645, 4.633092, 8.311837], [8.029877, 11.487616, 10.501305], [4.841488, 3.396582, 8.227836], [3.446765, 7.781874, 10.500992], [1.783451, 7.621506, 8.217577], [6.198566, 6.785956, 10.507605], [4.55148, 6.37428, 8.246366], [1.514249, 3.067272, 10.487888], [7.121009, 5.389996, 8.175408], [5.743843, 9.662622, 10.511525], [3.9856, 9.331519, 8.221242]]}}, {"cell": "Σ7(0001) twist boundary with one W", "site": "in place of one Ti, 0.1 Å from site 3, with like sites only 2.95 Å apart, 12 neighbours at 2.65–3.32 Å and the next at 3.79", "energy_from_the_grain_eV": -0.373, "k_mesh": [5, 5, 1], "energy_eV": -218256.8197509937, "stress_GPa": [[0.6872, -0.0363, -0.142], [-0.0363, 0.6572, -0.1253], [-0.142, -0.1253, 0.0771]], "total_site_moment_bohr_magnetons": 0.0, "start_made_by": "relaxation in the learned potential PET-MAD", "start_angstrom": {"symbols": ["Ti", "Ti", "Ti", "Ti", "Ti", "Ti", "Ti", "Ti", "Ti", "Ti", "Ti", "Ti", "Ti", "Ti", "Ti", "Ti", "Ti", "Ti", "Ti", "Ti", "Ti", "Ti", "Ti", "Ti", "Ti", "Ti", "Ti", "Ti", "Ti", "Ti", "Ti", "Ti", "Ti", "Ti", "Ti", "Ti", "Ti", "Ti", "Ti", "Ti", "Ti", "Ti", "Ti", "Ti", "Ti", "Ti", "Ti", "Ti", "Ti", "Ti", "Ti", "Ti", "Ti", "Ti", "Ti", "Ti", "Ti", "Ti", "Ti", "Ti", "Ti", "Ti", "Ti", "Ti", "Ti", "Ti", "Ti", "Ti", "Ti", "Ti", "Ti", "W", "Ti", "Ti", "Ti", "Ti", "Ti", "Ti", "Ti", "Ti", "Ti", "Ti", "Ti", "Ti"], "cell": [[7.33775, 2.541871, 0.0], [1.46755, 7.625613, 0.0], [-0.807153, 4.109358, 27.962689]], "positions": [[-0.021736, 4.549686, 22.212851], [5.790391, 6.250261, 24.509907], [1.41262, 7.142729, 22.237525], [-0.071111, 6.220581, 24.477835], [2.802424, 9.557403, 22.188081], [1.340944, 8.785244, 24.515883], [2.756478, 4.543251, 22.202087], [2.845855, 11.284384, 24.506012], [4.348339, 6.987523, 22.211402], [2.830887, 6.226925, 24.497879], [5.767625, 9.620436, 22.295396], [4.26418, 8.745773, 24.46806], [7.207542, 12.215772, 22.199049], [5.764119, 11.356422, 24.475281], [-0.096275, 4.536261, 26.832877], [8.02758, 9.737513, 1.180461], [1.362302, 7.081708, 26.850699], [0.688136, 2.117403, 1.16926], [2.822437, 9.61087, 26.843042], [2.165091, 4.660217, 1.202083], [4.297736, 12.159898, 26.842325], [3.62998, 7.208069, 1.174925], [4.298739, 7.075978, 26.830822], [3.633326, 2.120968, 1.170837], [5.760486, 9.617862, 26.811201], [5.113311, 4.672101, 1.165881], [7.232344, 12.161112, 26.842431], [6.568055, 7.195581, 1.179029], [2.132769, 8.032193, 3.493459], [7.973535, 9.735263, 5.851311], [2.162887, 2.913404, 3.545715], [0.737085, 2.01979, 5.810286], [3.646949, 5.507136, 3.528465], [2.119683, 4.6455, 5.728147], [5.106378, 8.045771, 3.516728], [3.59035, 7.215917, 5.745795], [5.100231, 2.993533, 3.494595], [5.181327, 9.75059, 5.762087], [6.59288, 5.515281, 3.523851], [5.108083, 4.724794, 5.790554], [7.99486, 8.0655, 3.531314], [6.49367, 7.157389, 5.893235], [1.228516, 5.906231, 19.799557], [6.902669, 8.236217, 17.523631], [3.995605, 4.923094, 19.786905], [2.293461, 4.644533, 17.474032], [0.875944, 8.857393, 19.784509], [6.477313, 11.216445, 17.513486], [3.456027, 7.831491, 19.775078], [1.825408, 7.52598, 17.48288], [6.180953, 6.631957, 19.777883], [4.557566, 6.48787, 17.48023], [3.093603, 10.770778, 19.749839], [-0.040029, 2.823866, 17.491733], [5.835718, 9.601153, 19.691682], [4.118679, 9.365034, 17.510235], [1.231027, 5.966792, 15.145735], [6.887015, 8.28579, 12.873995], [3.948843, 4.890857, 15.142945], [2.280723, 4.6556, 12.818853], [8.143379, 11.424942, 15.14526], [6.465547, 11.173622, 12.851627], [3.522797, 7.798803, 15.153201], [1.852839, 7.551225, 12.850278], [6.251296, 6.700785, 15.159593], [4.594821, 6.449315, 12.844885], [1.647147, 3.082056, 15.13501], [-0.024223, 2.83353, 12.854586], [5.840187, 9.608403, 15.17997], [4.17213, 9.361563, 12.857911], [1.205155, 6.012298, 10.473066], [7.030612, 8.308236, 8.228137], [4.022616, 4.885402, 10.487148], [2.364385, 4.634365, 8.308581], [8.164737, 11.451556, 10.511448], [5.092375, 3.404772, 8.198891], [3.531393, 7.757172, 10.542738], [1.972483, 7.588547, 8.219763], [6.285881, 6.753729, 10.525148], [4.691218, 6.452737, 8.191773], [1.664204, 3.02998, 10.486931], [7.29409, 5.437493, 8.257832], [5.842525, 9.592469, 10.517333], [4.203744, 9.266551, 8.24195]]}, "relaxed_by_dft_angstrom": {"symbols": ["Ti", "Ti", "Ti", "Ti", "Ti", "Ti", "Ti", "Ti", "Ti", "Ti", "Ti", "Ti", "Ti", "Ti", "Ti", "Ti", "Ti", "Ti", "Ti", "Ti", "Ti", "Ti", "Ti", "Ti", "Ti", "Ti", "Ti", "Ti", "Ti", "Ti", "Ti", "Ti", "Ti", "Ti", "Ti", "Ti", "Ti", "Ti", "Ti", "Ti", "Ti", "Ti", "Ti", "Ti", "Ti", "Ti", "Ti", "Ti", "Ti", "Ti", "Ti", "Ti", "Ti", "Ti", "Ti", "Ti", "Ti", "Ti", "Ti", "Ti", "Ti", "Ti", "Ti", "Ti", "Ti", "Ti", "Ti", "Ti", "Ti", "Ti", "Ti", "W", "Ti", "Ti", "Ti", "Ti", "Ti", "Ti", "Ti", "Ti", "Ti", "Ti", "Ti", "Ti"], "cell": [[7.33775, 2.541871, 0.0], [1.46755, 7.625613, 0.0], [-0.807153, 4.109358, 27.962689]], "positions": [[-0.021972, 4.543075, 22.208107], [5.792985, 6.243271, 24.507657], [1.416041, 7.13874, 22.233911], [-0.067455, 6.213314, 24.47815], [2.806654, 9.554683, 22.188246], [1.345107, 8.777533, 24.515179], [2.758983, 4.539249, 22.205016], [2.848139, 11.278782, 24.504233], [4.344873, 6.98804, 22.219223], [2.836409, 6.21768, 24.49462], [5.769358, 9.61394, 22.295964], [4.26863, 8.741718, 24.472797], [7.205139, 12.21014, 22.200864], [5.767061, 11.34674, 24.476731], [-0.095248, 4.525491, 26.835022], [8.032234, 9.71826, 1.179791], [1.364998, 7.069308, 26.849576], [0.688237, 2.102506, 1.173964], [2.823669, 9.603363, 26.847248], [2.160445, 4.638556, 1.197311], [4.299688, 12.148847, 26.84629], [3.63116, 7.19845, 1.178261], [4.301154, 7.066456, 26.835917], [3.637889, 2.10558, 1.175088], [5.762968, 9.610432, 26.817795], [5.118463, 4.652556, 1.166895], [7.231838, 12.150352, 26.844688], [6.568815, 7.18353, 1.186858], [2.118312, 8.013089, 3.498537], [7.955009, 9.677787, 5.869501], [2.165728, 2.888845, 3.542332], [0.720648, 1.989971, 5.838754], [3.640268, 5.481947, 3.512597], [2.140486, 4.600067, 5.721364], [5.123314, 8.02465, 3.535458], [3.566993, 7.195168, 5.733376], [5.103615, 2.967314, 3.504798], [5.169814, 9.712979, 5.781556], [6.595106, 5.504744, 3.527195], [5.103778, 4.711411, 5.774003], [8.005596, 8.042714, 3.541965], [6.528434, 7.11777, 5.918021], [1.23034, 5.908234, 19.800137], [6.909709, 8.243253, 17.517157], [4.002829, 4.92528, 19.786395], [2.302892, 4.646374, 17.473319], [0.882326, 8.859283, 19.782737], [6.487358, 11.217136, 17.510101], [3.466329, 7.83233, 19.780753], [1.835438, 7.529481, 17.484294], [6.188483, 6.639883, 19.769753], [4.56765, 6.489705, 17.477065], [3.093249, 10.774593, 19.757212], [-0.032805, 2.827842, 17.494665], [5.8405, 9.607453, 19.695113], [4.129487, 9.368877, 17.510251], [1.245641, 5.971847, 15.15477], [6.901164, 8.301931, 12.864631], [3.961054, 4.893766, 15.137033], [2.294732, 4.661894, 12.812169], [8.148981, 11.424533, 15.144376], [6.476938, 11.192648, 12.834674], [3.531019, 7.80447, 15.150843], [1.869862, 7.571488, 12.837671], [6.257968, 6.706888, 15.162175], [4.592705, 6.459073, 12.831268], [1.657602, 3.084661, 15.136121], [-0.013769, 2.840923, 12.860225], [5.848331, 9.616848, 15.181581], [4.185023, 9.364267, 12.848559], [1.206421, 6.033708, 10.514489], [6.919818, 8.332161, 8.244399], [4.019206, 4.90571, 10.445879], [2.273941, 4.696548, 8.301381], [8.172195, 11.466117, 10.498989], [5.060882, 3.454361, 8.179974], [3.558677, 7.776627, 10.509853], [1.944319, 7.645111, 8.198743], [6.300501, 6.763746, 10.563806], [4.677674, 6.504118, 8.163512], [1.674033, 3.051781, 10.491493], [7.260415, 5.468429, 8.261574], [5.87279, 9.611945, 10.528398], [4.127598, 9.360249, 8.222533]]}}, {"cell": "Σ7(0001) twist boundary with one W", "site": "in place of one Ti, 0.1 Å from site 6, with like sites only 2.92 Å apart, 12 neighbours at 2.79–2.96 Å and the next at 4.04", "energy_from_the_grain_eV": -0.158, "k_mesh": [5, 5, 1], "energy_eV": -218256.60433287884, "stress_GPa": [[0.6887, -0.0355, 0.1174], [-0.0355, 0.6967, -0.0475], [0.1174, -0.0475, 0.0401]], "total_site_moment_bohr_magnetons": 0.0, "start_made_by": "relaxation in the learned potential PET-MAD", "start_angstrom": {"symbols": ["Ti", "Ti", "Ti", "Ti", "Ti", "Ti", "Ti", "Ti", "Ti", "Ti", "Ti", "Ti", "Ti", "Ti", "Ti", "Ti", "Ti", "Ti", "Ti", "Ti", "Ti", "Ti", "Ti", "Ti", "Ti", "Ti", "Ti", "Ti", "Ti", "Ti", "Ti", "Ti", "Ti", "Ti", "Ti", "Ti", "Ti", "Ti", "Ti", "Ti", "Ti", "Ti", "Ti", "Ti", "Ti", "Ti", "Ti", "Ti", "Ti", "Ti", "Ti", "Ti", "Ti", "Ti", "Ti", "Ti", "Ti", "Ti", "Ti", "Ti", "Ti", "Ti", "Ti", "Ti", "Ti", "Ti", "Ti", "Ti", "Ti", "Ti", "Ti", "Ti", "Ti", "Ti", "Ti", "Ti", "Ti", "Ti", "Ti", "Ti", "Ti", "Ti", "W", "Ti"], "cell": [[7.33775, 2.541871, 0.0], [1.46755, 7.625613, 0.0], [-0.807153, 4.109358, 27.962689]], "positions": [[0.015172, 4.528342, 22.199807], [5.839955, 6.234448, 24.508158], [1.461774, 7.136886, 22.218729], [-0.015059, 6.200082, 24.472119], [2.84935, 9.541705, 22.195476], [1.387657, 8.766857, 24.510052], [2.793843, 4.529964, 22.216457], [2.892999, 11.266548, 24.509196], [4.385767, 6.984071, 22.212265], [2.879306, 6.213805, 24.497462], [5.815442, 9.607364, 22.296708], [4.317851, 8.731081, 24.47209], [7.242179, 12.209237, 22.199246], [5.8148, 11.341075, 24.473226], [-0.033809, 4.514336, 26.83062], [8.099185, 9.718081, 1.175361], [1.423759, 7.062613, 26.844651], [0.771987, 2.090576, 1.16717], [2.885007, 9.587144, 26.843236], [2.246735, 4.637779, 1.201693], [4.35799, 12.137144, 26.840705], [3.705415, 7.176489, 1.1804], [4.361685, 7.051637, 26.831972], [3.70818, 2.093447, 1.168919], [5.82456, 9.593226, 26.806564], [5.18353, 4.642035, 1.170277], [7.296619, 12.14103, 26.843039], [6.643531, 7.166363, 1.159843], [2.228055, 7.99222, 3.498305], [8.048314, 9.681589, 5.788343], [2.249562, 2.89084, 3.532665], [0.822654, 2.023593, 5.817561], [3.759458, 5.497331, 3.547561], [2.267322, 4.616704, 5.715409], [5.185395, 8.020638, 3.510068], [3.686376, 7.253626, 5.796635], [5.171496, 2.962615, 3.509227], [5.274491, 9.691821, 5.804111], [6.673259, 5.457212, 3.494818], [5.240224, 4.669652, 5.845908], [8.09024, 8.024188, 3.529539], [6.624729, 7.09627, 5.764056], [1.205417, 5.914297, 19.789084], [6.874472, 8.25423, 17.521524], [3.984635, 4.938713, 19.789183], [2.267014, 4.656512, 17.477255], [0.867871, 8.865611, 19.773763], [6.452318, 11.237834, 17.520003], [3.441762, 7.832543, 19.784841], [1.799756, 7.538372, 17.478617], [6.170719, 6.650778, 19.769343], [4.532266, 6.503414, 17.478486], [3.072649, 10.787738, 19.769809], [-0.063644, 2.840463, 17.491711], [5.813035, 9.616763, 19.695411], [4.084338, 9.380816, 17.516869], [1.185678, 5.990335, 15.143506], [6.820015, 8.331525, 12.859585], [3.905238, 4.911002, 15.144089], [2.195676, 4.687687, 12.823553], [8.098642, 11.447373, 15.146863], [6.407878, 11.181801, 12.863548], [3.489725, 7.823857, 15.153956], [1.828752, 7.586728, 12.852721], [6.217585, 6.724052, 15.154437], [4.532451, 6.461782, 12.851593], [1.608423, 3.094666, 15.138114], [-0.086057, 2.855829, 12.853978], [5.797024, 9.627895, 15.199425], [4.134283, 9.392631, 12.839607], [1.098118, 6.070658, 10.48598], [6.740632, 8.359483, 8.214004], [3.898072, 4.886, 10.502239], [2.144742, 4.695596, 8.308016], [8.048786, 11.456258, 10.520454], [4.886758, 3.460884, 8.299846], [3.482528, 7.802047, 10.517906], [1.83902, 7.65023, 8.211993], [6.207822, 6.790589, 10.524338], [4.548655, 6.406699, 8.229845], [1.570449, 3.052088, 10.485899], [7.12844, 5.404265, 8.215992], [5.736112, 9.636084, 10.539063], [4.017872, 9.356795, 8.218852]]}, "relaxed_by_dft_angstrom": {"symbols": ["Ti", "Ti", "Ti", "Ti", "Ti", "Ti", "Ti", "Ti", "Ti", "Ti", "Ti", "Ti", "Ti", "Ti", "Ti", "Ti", "Ti", "Ti", "Ti", "Ti", "Ti", "Ti", "Ti", "Ti", "Ti", "Ti", "Ti", "Ti", "Ti", "Ti", "Ti", "Ti", "Ti", "Ti", "Ti", "Ti", "Ti", "Ti", "Ti", "Ti", "Ti", "Ti", "Ti", "Ti", "Ti", "Ti", "Ti", "Ti", "Ti", "Ti", "Ti", "Ti", "Ti", "Ti", "Ti", "Ti", "Ti", "Ti", "Ti", "Ti", "Ti", "Ti", "Ti", "Ti", "Ti", "Ti", "Ti", "Ti", "Ti", "Ti", "Ti", "Ti", "Ti", "Ti", "Ti", "Ti", "Ti", "Ti", "Ti", "Ti", "Ti", "Ti", "W", "Ti"], "cell": [[7.33775, 2.541871, 0.0], [1.46755, 7.625613, 0.0], [-0.807153, 4.109358, 27.962689]], "positions": [[0.020529, 4.520281, 22.1948], [5.845789, 6.228525, 24.506843], [1.470063, 7.131116, 22.217156], [-0.009678, 6.194946, 24.472329], [2.857599, 9.537912, 22.200277], [1.394042, 8.759443, 24.509674], [2.800361, 4.524312, 22.221767], [2.897151, 11.262786, 24.511527], [4.388195, 6.981113, 22.214339], [2.885957, 6.210669, 24.493162], [5.822182, 9.598935, 22.292564], [4.327121, 8.727541, 24.474056], [7.246192, 12.200832, 22.199167], [5.819822, 11.333151, 24.473151], [-0.033582, 4.513711, 26.83217], [8.099721, 9.718933, 1.180246], [1.426634, 7.060954, 26.846663], [0.772933, 2.091394, 1.169693], [2.88808, 9.587161, 26.8457], [2.243586, 4.637522, 1.204188], [4.360214, 12.137929, 26.843223], [3.70509, 7.178611, 1.18052], [4.36429, 7.050639, 26.834626], [3.707121, 2.095358, 1.176936], [5.827693, 9.593997, 26.810385], [5.181593, 4.641687, 1.171013], [7.298906, 12.141431, 26.845154], [6.641136, 7.169442, 1.165119], [2.226799, 7.999692, 3.501405], [8.045052, 9.698093, 5.804844], [2.25214, 2.903195, 3.536419], [0.824101, 2.031218, 5.814382], [3.749451, 5.505959, 3.5451], [2.257829, 4.629176, 5.724815], [5.17939, 8.030224, 3.52149], [3.679856, 7.260596, 5.800741], [5.170836, 2.968533, 3.511339], [5.281804, 9.701965, 5.820352], [6.673836, 5.466269, 3.495296], [5.228014, 4.689112, 5.835018], [8.085865, 8.031529, 3.538268], [6.612377, 7.097124, 5.785358], [1.192864, 5.919345, 19.787447], [6.869126, 8.250711, 17.518023], [3.974899, 4.942638, 19.793782], [2.264835, 4.65532, 17.47688], [0.858471, 8.871398, 19.768786], [6.452027, 11.24398, 17.516496], [3.435303, 7.836595, 19.790461], [1.79297, 7.539089, 17.477009], [6.160193, 6.657821, 19.767215], [4.526494, 6.503888, 17.475508], [3.055734, 10.797066, 19.777258], [-0.066138, 2.843459, 17.49293], [5.802313, 9.625374, 19.68757], [4.073165, 9.383356, 17.517865], [1.186602, 5.985092, 15.141928], [6.810588, 8.32782, 12.862755], [3.895799, 4.910572, 15.142496], [2.195888, 4.67838, 12.806142], [8.10419, 11.44432, 15.141625], [6.405586, 11.171794, 12.861534], [3.482463, 7.814459, 15.154427], [1.823981, 7.578849, 12.83942], [6.206726, 6.711931, 15.148826], [4.531646, 6.461246, 12.837716], [1.595666, 3.100252, 15.135527], [-0.089882, 2.853851, 12.831377], [5.792404, 9.62434, 15.18959], [4.128457, 9.392154, 12.854575], [1.102732, 6.066736, 10.485521], [6.755496, 8.379637, 8.207991], [3.90972, 4.884247, 10.503107], [2.160239, 4.687415, 8.314023], [8.074387, 11.446549, 10.508562], [4.914143, 3.450594, 8.268285], [3.487493, 7.785374, 10.514608], [1.862119, 7.649582, 8.218301], [6.204928, 6.773757, 10.520212], [4.55612, 6.396236, 8.219422], [1.568449, 3.05015, 10.482896], [7.133654, 5.40963, 8.211719], [5.725401, 9.644754, 10.572982], [4.029574, 9.351813, 8.210882]]}}], "run_times": ["r²SCAN lattice constants in the DFT code (2 atoms): 86 s on 16 vCPUs (Intel Xeon).", "r²SCAN equation of state in the DFT code (2 atoms): 23 s on 16 vCPUs (Intel Xeon).", "vibrations with the learned potential PET-MAD (96 atoms): 45 s on 16 vCPUs (AMD EPYC).", "search for sites, and vibrations, with the learned potential PET-MAD, 4 runs (84 to 112 atoms): 80 to 361 s each on 16 vCPUs (AMD EPYC, Intel Xeon).", "r²SCAN relaxation, 15 runs (84 to 113 atoms): 31 to 2,096 s each on 16 vCPUs (AMD EPYC, Intel Xeon).", "search for the boundary's structure with the learned potential PET-MAD, 3 runs (84 to 112 atoms): 113 to 236 s each on 16 vCPUs (AMD EPYC, Intel Xeon)."]}